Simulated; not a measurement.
{"material": "Sb in Ir at 750 K", "family": "solutes at the grain boundaries of liners, plugs and other chip metals", "design": {"metal": "Ir", "solute": "Sb", "kelvin": 750}, "subject": "A solute's segregation to high-angle grain boundaries of a metal", "method": "The DFT code: r²SCAN with PAW at 420 eV and Gaussian smearing of 0.2 eV, extrapolated to none, with spin where the host is Co, and a starting spin on solutes that may keep one. One solute lies in a crystal of 96 to 128 atoms, or at one of three high-angle boundaries in a periodic bicrystal of 80 to 112. The learned potential PET-OMat (or PET-MAD, for Ti, and for O and F in Co, Mo and W) picks up to four sites at each, and DFT relaxes them. The boundaries' widths, the harmonic vibrations and the thermal expansion come from such a potential. White and Coghlan's isotherm combines the sites. Each energy is corrected, from DFT's stress, for the strain that the cell would release if the grain could swell or the boundary widen. The boundary's stiffness is the potential's.", "check_against_measurements": {"summary": "No usable free energy of one solute was found measured in any of these metals, so the checks are on others. On fourteen pairs in Cu, Ni, Al, Pt and Nb, the change between two solutes was 0.28 eV off, against 0.46 for predicting no change, and on ten in Fe it was 0.55 against 0.35, mostly since P and S were 1.1 and 0.7 eV too strong, with nearly every large change in the right direction. The measured values were about 0.6 of ours, so the error grows with the strength. Four pairs in hcp metals were checked, which is too few for a verdict. Ca and Y in Mg (−0.37 and −0.25 eV) were near the −0.32 and −0.27 that we derived from single boundaries' profiles (Mouhib 2024, whose own value from the peak is about −0.16, and Robson 2016). Co and Cr in Zr were too strong by 1.2 and 0.5 eV, against tracer diffusion's −0.07 and 0 (Corvalán Moya 2007), and the cause is unchecked. In an as-grown Ru film, which needn't be at equilibrium, one impurity that segregates in our calculation wasn't enriched at the boundaries (Wang and co-workers). Nothing checks the deepest site or the added volume, and the clean boundaries' energies, which the reports print, failed a check against hot metals, by threefold in W and Mo.", "properties": {"free energy of segregation to the boundaries": {"bar": "unchecked", "least_change_taken_as_resolved": "0.7 eV"}}, "failed": {"a clean boundary's energy": "an error in a change of 0.60 in the logarithm, against a bar of 0.30 and 0.50 for predicting no change"}}, "limits": "Three ordered boundaries stand for a polycrystal's. The sites fill independently, so solutes neither attract nor repel one another, beyond their own images 5 to 10 Å away. Whether the solute would dissolve or precipitate isn't tested. A site is set aside if the boundary rebuilds around it and stays so without the solute. In the small cell one grain can slide about 1 Å towards a solute. Such sites are kept, and their number is rough. A solute with no preference comes out near −0.05 eV, since the sites that are counted can make several monolayers. The boundaries in Ti, hcp Co and Au include twins or other boundaries of low energy, since some that are more general rebuild in the potential. r²SCAN in the DFT code gives hcp Co a fault of −75 mJ/m², against a measured 27 (Korner 1983), and magnetises Pd, which is held nonmagnetic here. The causes are unchecked. A solute with spin starts from one state in each cell, and no lower one is sought. In test cells of non-magnetic metals, of which only Cu's had a grain boundary, other starts lowered none by more than 0.13 eV, except Co in Au (0.7 eV). At the twist boundaries of Ti and hcp Co, the k-mesh lacks some of the cell's symmetry along its long axis, which the DFT code may warn of. The effect wasn't measured.", "values": [{"property": "volume that one dissolved atom adds", "value": 5.044, "unit": "Å³"}, {"property": "free energy of segregation to the boundaries", "value": -1.021, "unit": "eV"}, {"property": "segregation energy at the deepest site that was calculated", "value": -1.28, "unit": "eV"}], "free_energy_of_segregation_eV_by_kelvin": {"400": -1.095, "500": -1.067, "600": -1.044, "700": -1.027, "800": -1.015, "900": -1.005}, "report": "Ir is fcc here, with a = 3.844 Å and a bulk modulus of 377 GPa.\nIn the grain, Sb (in place of one Ir, 12 neighbours at 2.76 Å and the next at 3.84) changes the volume by +5.04 Å³, or +36% of one Ir atom's. The learned potential PET-OMat relaxed that cell, and r²SCAN relaxed it further.\nThe energy to move one Sb from the grain to each site, without vibrations, so that a negative one attracts it. The learned potential PET-OMat picked and first relaxed these sites, and r²SCAN in the DFT code relaxed them further wherever its forces asked for that. A site's number names a place in that clean boundary, and is the same for every solute in this metal. Its count can take in other sites that are nearly alike.\n  Σ5(210) tilt, clean 1.67 J/m² at 0 K:\n    -1.28 eV, counted as 12.1 sites/nm² (in place of one Ir, 0.2 Å from site 2, 10 neighbours at 2.46–3.07 Å and the next at 3.70)\n    -1.15 eV, counted as 6.1 sites/nm² (in place of one Ir, 0.1 Å from site 3, 12 neighbours at 2.81–3.00 Å and the next at 3.84)\n    -0.93 eV, counted as 6.1 sites/nm² (in place of one Ir, 0.3 Å from site 4, 11 neighbours at 2.67–3.03 Å and the next at 3.47)\n  Σ9(221) tilt, clean 1.33 J/m² at 0 K:\n    -0.94 eV, counted as 9.0 sites/nm² (in place of one Ir, 0.2 Å from site 2, with like sites only 2.72 Å apart, 11 neighbours at 2.55–3.22 Å and the next at 3.69)\n    -0.59 eV, counted as 9.0 sites/nm² (in place of one Ir, 0.0 Å from site 1, with like sites only 2.72 Å apart, 10 neighbours at 2.59–2.77 Å and the next at 3.70)\n    -0.55 eV, counted as 9.0 sites/nm² (in place of one Ir, 0.2 Å from site 4, with like sites only 2.72 Å apart, 11 neighbours at 2.68–2.91 Å and the next at 3.69)\n  Σ5(100) twist, clean 1.35 J/m² at 0 K:\n    -0.96 eV, counted as 21.7 sites/nm² (in place of one Ir, 0.1 Å from site 1, with like sites only 2.50 Å apart, 10 neighbours at 2.52–2.85 Å and the next at 3.44)\n    -0.92 eV, counted as 5.4 sites/nm² (in place of one Ir, 0.0 Å from site 2, 12 neighbours at 2.80–2.94 Å and the next at 3.84)\nTo the three boundaries together, at 750 K and a quarter of a monolayer, the free energy of segregation is -1.02 eV. It would be -1.14 without the vibrations and thermal expansion, which are the learned potential's, on the structures that it relaxed.", "cells": [{"cell": "clean grain", "k_mesh": [6, 6, 6], "energy_eV": -1290461.7079003535, "stress_GPa": [[-0.1337, -0.0, -0.0], [-0.0, -0.1337, 0.0], [-0.0, 0.0, -0.1337]], "total_site_moment_bohr_magnetons": 0.0, "start_made_by": "the ideal lattice", "start_angstrom": {"symbols": ["Ir", "Ir", "Ir", "Ir", "Ir", "Ir", "Ir", "Ir", "Ir", "Ir", "Ir", "Ir", "Ir", "Ir", "Ir", "Ir", "Ir", "Ir", "Ir", "Ir", "Ir", "Ir", "Ir", "Ir", "Ir", "Ir", "Ir", "Ir", "Ir", "Ir", "Ir", "Ir", "Ir", "Ir", "Ir", "Ir", "Ir", "Ir", "Ir", "Ir", "Ir", "Ir", "Ir", "Ir", "Ir", "Ir", "Ir", "Ir", "Ir", "Ir", "Ir", "Ir", "Ir", "Ir", "Ir", "Ir", "Ir", "Ir", "Ir", "Ir", "Ir", "Ir", "Ir", "Ir", "Ir", "Ir", "Ir", "Ir", "Ir", "Ir", "Ir", "Ir", "Ir", "Ir", "Ir", "Ir", "Ir", "Ir", "Ir", "Ir", "Ir", "Ir", "Ir", "Ir", "Ir", "Ir", "Ir", "Ir", "Ir", "Ir", "Ir", "Ir", "Ir", "Ir", "Ir", "Ir", "Ir", "Ir", "Ir", "Ir", "Ir", "Ir", "Ir", "Ir", "Ir", "Ir", "Ir", "Ir"], "cell": [[11.5329, 0.0, 0.0], [0.0, 11.5329, 0.0], [0.0, 0.0, 11.5329]], "positions": [[0.0, 0.0, 0.0], [0.0, 1.92215, 1.92215], [1.92215, 0.0, 1.92215], [1.92215, 1.92215, 0.0], [0.0, 0.0, 3.8443], [0.0, 1.92215, 5.76645], [1.92215, 0.0, 5.76645], [1.92215, 1.92215, 3.8443], [0.0, 0.0, 7.6886], [0.0, 1.92215, 9.61075], [1.92215, 0.0, 9.61075], [1.92215, 1.92215, 7.6886], [0.0, 3.8443, 0.0], [0.0, 5.76645, 1.92215], [1.92215, 3.8443, 1.92215], [1.92215, 5.76645, 0.0], [0.0, 3.8443, 3.8443], [0.0, 5.76645, 5.76645], [1.92215, 3.8443, 5.76645], [1.92215, 5.76645, 3.8443], [0.0, 3.8443, 7.6886], [0.0, 5.76645, 9.61075], [1.92215, 3.8443, 9.61075], [1.92215, 5.76645, 7.6886], [0.0, 7.6886, 0.0], [0.0, 9.61075, 1.92215], [1.92215, 7.6886, 1.92215], [1.92215, 9.61075, 0.0], [0.0, 7.6886, 3.8443], [0.0, 9.61075, 5.76645], [1.92215, 7.6886, 5.76645], [1.92215, 9.61075, 3.8443], [0.0, 7.6886, 7.6886], [0.0, 9.61075, 9.61075], [1.92215, 7.6886, 9.61075], [1.92215, 9.61075, 7.6886], [3.8443, 0.0, 0.0], [3.8443, 1.92215, 1.92215], [5.76645, 0.0, 1.92215], [5.76645, 1.92215, 0.0], [3.8443, 0.0, 3.8443], [3.8443, 1.92215, 5.76645], [5.76645, 0.0, 5.76645], [5.76645, 1.92215, 3.8443], [3.8443, 0.0, 7.6886], [3.8443, 1.92215, 9.61075], [5.76645, 0.0, 9.61075], [5.76645, 1.92215, 7.6886], [3.8443, 3.8443, 0.0], [3.8443, 5.76645, 1.92215], [5.76645, 3.8443, 1.92215], [5.76645, 5.76645, 0.0], [3.8443, 3.8443, 3.8443], [3.8443, 5.76645, 5.76645], [5.76645, 3.8443, 5.76645], [5.76645, 5.76645, 3.8443], [3.8443, 3.8443, 7.6886], [3.8443, 5.76645, 9.61075], [5.76645, 3.8443, 9.61075], [5.76645, 5.76645, 7.6886], [3.8443, 7.6886, 0.0], [3.8443, 9.61075, 1.92215], [5.76645, 7.6886, 1.92215], [5.76645, 9.61075, 0.0], [3.8443, 7.6886, 3.8443], [3.8443, 9.61075, 5.76645], [5.76645, 7.6886, 5.76645], [5.76645, 9.61075, 3.8443], [3.8443, 7.6886, 7.6886], [3.8443, 9.61075, 9.61075], [5.76645, 7.6886, 9.61075], [5.76645, 9.61075, 7.6886], [7.6886, 0.0, 0.0], [7.6886, 1.92215, 1.92215], [9.61075, 0.0, 1.92215], [9.61075, 1.92215, 0.0], [7.6886, 0.0, 3.8443], [7.6886, 1.92215, 5.76645], [9.61075, 0.0, 5.76645], [9.61075, 1.92215, 3.8443], [7.6886, 0.0, 7.6886], [7.6886, 1.92215, 9.61075], [9.61075, 0.0, 9.61075], [9.61075, 1.92215, 7.6886], [7.6886, 3.8443, 0.0], [7.6886, 5.76645, 1.92215], [9.61075, 3.8443, 1.92215], [9.61075, 5.76645, 0.0], [7.6886, 3.8443, 3.8443], [7.6886, 5.76645, 5.76645], [9.61075, 3.8443, 5.76645], [9.61075, 5.76645, 3.8443], [7.6886, 3.8443, 7.6886], [7.6886, 5.76645, 9.61075], [9.61075, 3.8443, 9.61075], [9.61075, 5.76645, 7.6886], [7.6886, 7.6886, 0.0], [7.6886, 9.61075, 1.92215], [9.61075, 7.6886, 1.92215], [9.61075, 9.61075, 0.0], [7.6886, 7.6886, 3.8443], [7.6886, 9.61075, 5.76645], [9.61075, 7.6886, 5.76645], [9.61075, 9.61075, 3.8443], [7.6886, 7.6886, 7.6886], [7.6886, 9.61075, 9.61075], [9.61075, 7.6886, 9.61075], [9.61075, 9.61075, 7.6886]]}, "relaxed_by_dft_angstrom": {"symbols": ["Ir", "Ir", "Ir", "Ir", "Ir", "Ir", "Ir", "Ir", "Ir", "Ir", "Ir", "Ir", "Ir", "Ir", "Ir", "Ir", "Ir", "Ir", "Ir", "Ir", "Ir", "Ir", "Ir", "Ir", "Ir", "Ir", "Ir", "Ir", "Ir", "Ir", "Ir", "Ir", "Ir", "Ir", "Ir", "Ir", "Ir", "Ir", "Ir", "Ir", "Ir", "Ir", "Ir", "Ir", "Ir", "Ir", "Ir", "Ir", "Ir", "Ir", "Ir", "Ir", "Ir", "Ir", "Ir", "Ir", "Ir", "Ir", "Ir", "Ir", "Ir", "Ir", "Ir", "Ir", "Ir", "Ir", "Ir", "Ir", "Ir", "Ir", "Ir", "Ir", "Ir", "Ir", "Ir", "Ir", "Ir", "Ir", "Ir", "Ir", "Ir", "Ir", "Ir", "Ir", "Ir", "Ir", "Ir", "Ir", "Ir", "Ir", "Ir", "Ir", "Ir", "Ir", "Ir", "Ir", "Ir", "Ir", "Ir", "Ir", "Ir", "Ir", "Ir", "Ir", "Ir", "Ir", "Ir", "Ir"], "cell": [[11.5329, 0.0, 0.0], [0.0, 11.5329, 0.0], [0.0, 0.0, 11.5329]], "positions": [[-0.0, -0.0, -0.0], [-0.0, 1.92215, 1.92215], [1.92215, -0.0, 1.92215], [1.92215, 1.92215, -0.0], [-0.0, -0.0, 3.8443], [-0.0, 1.92215, 5.76645], [1.92215, -0.0, 5.76645], [1.92215, 1.92215, 3.8443], [-0.0, -0.0, 7.6886], [-0.0, 1.92215, 9.61075], [1.92215, -0.0, 9.61075], [1.92215, 1.92215, 7.6886], [-0.0, 3.8443, -0.0], [-0.0, 5.76645, 1.92215], [1.92215, 3.8443, 1.92215], [1.92215, 5.76645, -0.0], [-0.0, 3.8443, 3.8443], [-0.0, 5.76645, 5.76645], [1.92215, 3.8443, 5.76645], [1.92215, 5.76645, 3.8443], [-0.0, 3.8443, 7.6886], [-0.0, 5.76645, 9.61075], [1.92215, 3.8443, 9.61075], [1.92215, 5.76645, 7.6886], [-0.0, 7.6886, -0.0], [-0.0, 9.61075, 1.92215], [1.92215, 7.6886, 1.92215], [1.92215, 9.61075, -0.0], [-0.0, 7.6886, 3.8443], [-0.0, 9.61075, 5.76645], [1.92215, 7.6886, 5.76645], [1.92215, 9.61075, 3.8443], [-0.0, 7.6886, 7.6886], [-0.0, 9.61075, 9.61075], [1.92215, 7.6886, 9.61075], [1.92215, 9.61075, 7.6886], [3.8443, -0.0, -0.0], [3.8443, 1.92215, 1.92215], [5.76645, -0.0, 1.92215], [5.76645, 1.92215, -0.0], [3.8443, -0.0, 3.8443], [3.8443, 1.92215, 5.76645], [5.76645, -0.0, 5.76645], [5.76645, 1.92215, 3.8443], [3.8443, -0.0, 7.6886], [3.8443, 1.92215, 9.61075], [5.76645, -0.0, 9.61075], [5.76645, 1.92215, 7.6886], [3.8443, 3.8443, -0.0], [3.8443, 5.76645, 1.92215], [5.76645, 3.8443, 1.92215], [5.76645, 5.76645, -0.0], [3.8443, 3.8443, 3.8443], [3.8443, 5.76645, 5.76645], [5.76645, 3.8443, 5.76645], [5.76645, 5.76645, 3.8443], [3.8443, 3.8443, 7.6886], [3.8443, 5.76645, 9.61075], [5.76645, 3.8443, 9.61075], [5.76645, 5.76645, 7.6886], [3.8443, 7.6886, -0.0], [3.8443, 9.61075, 1.92215], [5.76645, 7.6886, 1.92215], [5.76645, 9.61075, -0.0], [3.8443, 7.6886, 3.8443], [3.8443, 9.61075, 5.76645], [5.76645, 7.6886, 5.76645], [5.76645, 9.61075, 3.8443], [3.8443, 7.6886, 7.6886], [3.8443, 9.61075, 9.61075], [5.76645, 7.6886, 9.61075], [5.76645, 9.61075, 7.6886], [7.6886, -0.0, -0.0], [7.6886, 1.92215, 1.92215], [9.61075, -0.0, 1.92215], [9.61075, 1.92215, -0.0], [7.6886, -0.0, 3.8443], [7.6886, 1.92215, 5.76645], [9.61075, -0.0, 5.76645], [9.61075, 1.92215, 3.8443], [7.6886, -0.0, 7.6886], [7.6886, 1.92215, 9.61075], [9.61075, -0.0, 9.61075], [9.61075, 1.92215, 7.6886], [7.6886, 3.8443, -0.0], [7.6886, 5.76645, 1.92215], [9.61075, 3.8443, 1.92215], [9.61075, 5.76645, -0.0], [7.6886, 3.8443, 3.8443], [7.6886, 5.76645, 5.76645], [9.61075, 3.8443, 5.76645], [9.61075, 5.76645, 3.8443], [7.6886, 3.8443, 7.6886], [7.6886, 5.76645, 9.61075], [9.61075, 3.8443, 9.61075], [9.61075, 5.76645, 7.6886], [7.6886, 7.6886, -0.0], [7.6886, 9.61075, 1.92215], [9.61075, 7.6886, 1.92215], [9.61075, 9.61075, -0.0], [7.6886, 7.6886, 3.8443], [7.6886, 9.61075, 5.76645], [9.61075, 7.6886, 5.76645], [9.61075, 9.61075, 3.8443], [7.6886, 7.6886, 7.6886], [7.6886, 9.61075, 9.61075], [9.61075, 7.6886, 9.61075], [9.61075, 9.61075, 7.6886]]}}, {"cell": "grain with one Sb", "site": "in place of one Ir, 12 neighbours at 2.76 Å and the next at 3.84", "energy_from_the_grain_eV": 0.0, "k_mesh": [6, 6, 6], "energy_eV": -1285010.9155792443, "stress_GPa": [[-1.3746, -0.0, -0.0], [-0.0, -1.3746, -0.0], [-0.0, -0.0, -1.3746]], "total_site_moment_bohr_magnetons": 0.0, "start_made_by": "relaxation in the learned potential PET-OMat", "start_angstrom": {"symbols": ["Sb", "Ir", "Ir", "Ir", "Ir", "Ir", "Ir", "Ir", "Ir", "Ir", "Ir", "Ir", "Ir", "Ir", "Ir", "Ir", "Ir", "Ir", "Ir", "Ir", "Ir", "Ir", "Ir", "Ir", "Ir", "Ir", "Ir", "Ir", "Ir", "Ir", "Ir", "Ir", "Ir", "Ir", "Ir", "Ir", "Ir", "Ir", "Ir", "Ir", "Ir", "Ir", "Ir", "Ir", "Ir", "Ir", "Ir", "Ir", "Ir", "Ir", "Ir", "Ir", "Ir", "Ir", "Ir", "Ir", "Ir", "Ir", "Ir", "Ir", "Ir", "Ir", "Ir", "Ir", "Ir", "Ir", "Ir", "Ir", "Ir", "Ir", "Ir", "Ir", "Ir", "Ir", "Ir", "Ir", "Ir", "Ir", "Ir", "Ir", "Ir", "Ir", "Ir", "Ir", "Ir", "Ir", "Ir", "Ir", "Ir", "Ir", "Ir", "Ir", "Ir", "Ir", "Ir", "Ir", "Ir", "Ir", "Ir", "Ir", "Ir", "Ir", "Ir", "Ir", "Ir", "Ir", "Ir", "Ir"], "cell": [[11.5329, 0.0, 0.0], [0.0, 11.5329, 0.0], [0.0, 0.0, 11.5329]], "positions": [[0.001142, 0.002503, 0.005775], [0.001142, 1.959573, 1.962845], [1.958212, 0.002503, 1.962845], [1.958212, 1.959573, 0.005775], [0.001142, 0.002503, 3.849693], [0.001142, 1.92641, 5.772225], [1.925048, 0.002503, 5.772225], [1.925975, 1.927337, 3.855226], [0.001142, 0.002503, 7.694757], [0.001142, 1.959573, 9.581605], [1.958212, 0.002503, 9.581605], [1.925975, 1.927337, 7.689224], [0.001142, 3.846421, 0.005775], [0.001142, 5.768953, 1.929682], [1.925975, 3.851954, 1.930609], [1.925048, 5.768953, 0.005775], [0.001142, 3.860179, 3.863451], [0.001142, 5.768953, 5.772225], [1.927762, 3.847204, 5.772225], [1.927762, 5.768953, 3.850476], [0.001142, 3.860179, 7.680999], [0.001142, 5.768953, 9.614769], [1.925975, 3.851954, 9.613842], [1.927762, 5.768953, 7.693974], [0.001142, 7.691485, 0.005775], [0.001142, 9.578333, 1.962845], [1.925975, 7.685952, 1.930609], [1.958212, 9.578333, 0.005775], [0.001142, 7.677727, 3.863451], [0.001142, 9.611497, 5.772225], [1.927762, 7.690702, 5.772225], [1.925975, 9.61057, 3.855226], [0.001142, 7.677727, 7.680999], [0.001142, 9.578333, 9.581605], [1.925975, 7.685952, 9.613842], [1.925975, 9.61057, 7.689224], [3.84506, 0.002503, 0.005775], [3.850592, 1.927337, 1.930609], [5.767592, 0.002503, 1.929682], [5.767592, 1.92641, 0.005775], [3.858817, 0.002503, 3.863451], [3.845842, 1.929123, 5.772225], [5.767592, 0.002503, 5.772225], [5.767592, 1.929123, 3.850476], [3.858817, 0.002503, 7.680999], [3.850592, 1.927337, 9.613842], [5.767592, 0.002503, 9.614769], [5.767592, 1.929123, 7.693974], [3.858817, 3.860179, 0.005775], [3.845842, 5.768953, 1.932395], [5.767592, 3.847204, 1.932395], [5.767592, 5.768953, 0.005775], [3.845857, 3.847218, 3.85049], [3.846959, 5.768953, 5.772225], [5.767592, 3.848321, 5.772225], [5.767592, 5.768953, 3.851593], [3.845857, 3.847218, 7.69396], [3.845842, 5.768953, 9.612055], [5.767592, 3.847204, 9.612055], [5.767592, 5.768953, 7.692857], [3.858817, 7.677727, 0.005775], [3.850592, 9.61057, 1.930609], [5.767592, 7.690702, 1.932395], [5.767592, 9.611497, 0.005775], [3.845857, 7.690688, 3.85049], [3.845842, 9.608783, 5.772225], [5.767592, 7.689585, 5.772225], [5.767592, 9.608783, 3.850476], [3.845857, 7.690688, 7.69396], [3.850592, 9.61057, 9.613842], [5.767592, 7.690702, 9.612055], [5.767592, 9.608783, 7.693974], [7.690124, 0.002503, 0.005775], [7.684591, 1.927337, 1.930609], [9.576972, 0.002503, 1.962845], [9.576972, 1.959573, 0.005775], [7.676366, 0.002503, 3.863451], [7.689341, 1.929123, 5.772225], [9.610135, 0.002503, 5.772225], [9.609208, 1.927337, 3.855226], [7.676366, 0.002503, 7.680999], [7.684591, 1.927337, 9.613842], [9.576972, 0.002503, 9.581605], [9.609208, 1.927337, 7.689224], [7.676366, 3.860179, 0.005775], [7.689341, 5.768953, 1.932395], [9.609208, 3.851954, 1.930609], [9.610135, 5.768953, 0.005775], [7.689327, 3.847218, 3.85049], [7.688224, 5.768953, 5.772225], [9.607421, 3.847204, 5.772225], [9.607421, 5.768953, 3.850476], [7.689327, 3.847218, 7.69396], [7.689341, 5.768953, 9.612055], [9.609208, 3.851954, 9.613842], [9.607421, 5.768953, 7.693974], [7.676366, 7.677727, 0.005775], [7.684591, 9.61057, 1.930609], [9.609208, 7.685952, 1.930609], [9.576972, 9.578333, 0.005775], [7.689327, 7.690688, 3.85049], [7.689341, 9.608783, 5.772225], [9.607421, 7.690702, 5.772225], [9.609208, 9.61057, 3.855226], [7.689327, 7.690688, 7.69396], [7.684591, 9.61057, 9.613842], [9.609208, 7.685952, 9.613842], [9.609208, 9.61057, 7.689224]]}, "relaxed_by_dft_angstrom": {"symbols": ["Sb", "Ir", "Ir", "Ir", "Ir", "Ir", "Ir", "Ir", "Ir", "Ir", "Ir", "Ir", "Ir", "Ir", "Ir", "Ir", "Ir", "Ir", "Ir", "Ir", "Ir", "Ir", "Ir", "Ir", "Ir", "Ir", "Ir", "Ir", "Ir", "Ir", "Ir", "Ir", "Ir", "Ir", "Ir", "Ir", "Ir", "Ir", "Ir", "Ir", "Ir", "Ir", "Ir", "Ir", "Ir", "Ir", "Ir", "Ir", "Ir", "Ir", "Ir", "Ir", "Ir", "Ir", "Ir", "Ir", "Ir", "Ir", "Ir", "Ir", "Ir", "Ir", "Ir", "Ir", "Ir", "Ir", "Ir", "Ir", "Ir", "Ir", "Ir", "Ir", "Ir", "Ir", "Ir", "Ir", "Ir", "Ir", "Ir", "Ir", "Ir", "Ir", "Ir", "Ir", "Ir", "Ir", "Ir", "Ir", "Ir", "Ir", "Ir", "Ir", "Ir", "Ir", "Ir", "Ir", "Ir", "Ir", "Ir", "Ir", "Ir", "Ir", "Ir", "Ir", "Ir", "Ir", "Ir", "Ir"], "cell": [[11.5329, 0.0, 0.0], [0.0, 11.5329, 0.0], [0.0, 0.0, 11.5329]], "positions": [[0.001142, 0.002503, 0.005775], [0.001142, 1.952527, 1.955799], [1.951165, 0.002503, 1.955799], [1.951165, 1.952527, 0.005775], [0.001142, 0.002503, 3.848061], [0.001142, 1.923949, 5.772225], [1.922588, 0.002503, 5.772225], [1.92679, 1.928151, 3.854023], [0.001142, 0.002503, 7.696389], [0.001142, 1.952527, 9.588652], [1.951165, 0.002503, 9.588652], [1.92679, 1.928151, 7.690428], [0.001142, 3.844789, 0.005775], [0.001142, 5.768953, 1.927221], [1.92679, 3.850751, 1.931423], [1.922588, 5.768953, 0.005775], [0.001142, 3.862314, 3.865586], [0.001142, 5.768953, 5.772225], [1.927694, 3.846521, 5.772225], [1.927694, 5.768953, 3.849793], [0.001142, 3.862314, 7.678864], [0.001142, 5.768953, 9.617229], [1.92679, 3.850751, 9.613027], [1.927694, 5.768953, 7.694657], [0.001142, 7.693117, 0.005775], [0.001142, 9.58538, 1.955799], [1.92679, 7.687156, 1.931423], [1.951165, 9.58538, 0.005775], [0.001142, 7.675592, 3.865586], [0.001142, 9.613957, 5.772225], [1.927694, 7.691385, 5.772225], [1.92679, 9.609755, 3.854023], [0.001142, 7.675592, 7.678864], [0.001142, 9.58538, 9.588652], [1.92679, 7.687156, 9.613027], [1.92679, 9.609755, 7.690428], [3.843427, 0.002503, 0.005775], [3.849389, 1.928151, 1.931423], [5.767592, 0.002503, 1.927221], [5.767592, 1.923949, 0.005775], [3.860953, 0.002503, 3.865586], [3.845159, 1.929055, 5.772225], [5.767592, 0.002503, 5.772225], [5.767592, 1.929055, 3.849793], [3.860953, 0.002503, 7.678864], [3.849389, 1.928151, 9.613027], [5.767592, 0.002503, 9.617229], [5.767592, 1.929055, 7.694657], [3.860953, 3.862314, 0.005775], [3.845159, 5.768953, 1.932327], [5.767592, 3.846521, 1.932327], [5.767592, 5.768953, 0.005775], [3.846227, 3.847588, 3.85086], [3.847325, 5.768953, 5.772225], [5.767592, 3.848687, 5.772225], [5.767592, 5.768953, 3.851959], [3.846227, 3.847588, 7.69359], [3.845159, 5.768953, 9.612123], [5.767592, 3.846521, 9.612123], [5.767592, 5.768953, 7.692492], [3.860953, 7.675592, 0.005775], [3.849389, 9.609755, 1.931423], [5.767592, 7.691385, 1.932327], [5.767592, 9.613957, 0.005775], [3.846227, 7.690318, 3.85086], [3.845159, 9.608851, 5.772225], [5.767592, 7.68922, 5.772225], [5.767592, 9.608851, 3.849793], [3.846227, 7.690318, 7.69359], [3.849389, 9.609755, 9.613027], [5.767592, 7.691385, 9.612123], [5.767592, 9.608851, 7.694657], [7.691756, 0.002503, 0.005775], [7.685794, 1.928151, 1.931423], [9.584018, 0.002503, 1.955799], [9.584018, 1.952527, 0.005775], [7.674231, 0.002503, 3.865586], [7.690024, 1.929055, 5.772225], [9.612596, 0.002503, 5.772225], [9.608393, 1.928151, 3.854023], [7.674231, 0.002503, 7.678864], [7.685794, 1.928151, 9.613027], [9.584018, 0.002503, 9.588652], [9.608393, 1.928151, 7.690428], [7.674231, 3.862314, 0.005775], [7.690024, 5.768953, 1.932327], [9.608393, 3.850751, 1.931423], [9.612596, 5.768953, 0.005775], [7.688956, 3.847588, 3.85086], [7.687858, 5.768953, 5.772225], [9.607489, 3.846521, 5.772225], [9.607489, 5.768953, 3.849793], [7.688956, 3.847588, 7.69359], [7.690024, 5.768953, 9.612123], [9.608393, 3.850751, 9.613027], [9.607489, 5.768953, 7.694657], [7.674231, 7.675592, 0.005775], [7.685794, 9.609755, 1.931423], [9.608393, 7.687156, 1.931423], [9.584018, 9.58538, 0.005775], [7.688956, 7.690318, 3.85086], [7.690024, 9.608851, 5.772225], [9.607489, 7.691385, 5.772225], [9.608393, 9.609755, 3.854023], [7.688956, 7.690318, 7.69359], [7.685794, 9.609755, 9.613027], [9.608393, 7.687156, 9.613027], [9.608393, 9.609755, 7.690428]]}}, {"cell": "clean Σ5(210) tilt boundary", "k_mesh": [4, 4, 2], "energy_eV": -1051473.5005912539, "stress_GPa": [[4.3526, 0.0093, -0.1325], [0.0093, 4.9771, -0.5506], [-0.1325, -0.5506, -0.8542]], "total_site_moment_bohr_magnetons": 0.0, "start_made_by": "relaxation in the learned potential PET-OMat", "start_angstrom": {"symbols": ["Ir", "Ir", "Ir", "Ir", "Ir", "Ir", "Ir", "Ir", "Ir", "Ir", "Ir", "Ir", "Ir", "Ir", "Ir", "Ir", "Ir", "Ir", "Ir", "Ir", "Ir", "Ir", "Ir", "Ir", "Ir", "Ir", "Ir", "Ir", "Ir", "Ir", "Ir", "Ir", "Ir", "Ir", "Ir", "Ir", "Ir", "Ir", "Ir", "Ir", "Ir", "Ir", "Ir", "Ir", "Ir", "Ir", "Ir", "Ir", "Ir", "Ir", "Ir", "Ir", "Ir", "Ir", "Ir", "Ir", "Ir", "Ir", "Ir", "Ir", "Ir", "Ir", "Ir", "Ir", "Ir", "Ir", "Ir", "Ir", "Ir", "Ir", "Ir", "Ir", "Ir", "Ir", "Ir", "Ir", "Ir", "Ir", "Ir", "Ir", "Ir", "Ir", "Ir", "Ir", "Ir", "Ir", "Ir", "Ir"], "cell": [[7.6886, 0.0, 0.0], [0.0, 8.596116, 0.0], [1.890114, -0.787977, 19.69206]], "positions": [[5.745089, 3.503248, 15.555771], [5.747424, 0.955729, 16.19717], [3.823644, 2.66085, 17.117439], [3.823365, 0.11737, 18.029207], [5.74536, 1.806899, 18.804414], [9.588914, -0.77176, 19.70333], [1.931605, 1.735617, 0.910186], [3.853599, 3.425146, 1.685393], [3.85332, 0.881667, 2.597161], [1.929541, 2.586787, 3.51743], [1.931875, 0.039269, 4.158829], [3.830864, 1.742707, 14.346239], [5.760221, 3.463011, 13.145209], [1.914911, 0.926556, 12.472252], [3.837182, 2.613787, 11.614304], [3.838353, 0.076797, 10.681749], [1.916332, 1.771258, 9.8573], [3.838612, 3.46572, 9.032851], [3.839782, 0.92873, 8.100296], [5.762053, 2.61596, 7.242348], [1.916743, 0.079505, 6.569391], [3.8461, 1.79981, 5.368361], [7.667239, 7.801306, 15.555771], [7.669574, 5.253787, 16.19717], [5.745794, 6.958908, 17.117439], [5.745515, 4.415428, 18.029207], [7.66751, 6.104957, 18.804414], [3.822464, 3.526299, 19.70333], [3.853755, 6.033675, 0.910186], [5.775749, 7.723204, 1.685393], [5.77547, 5.179725, 2.597161], [3.851691, 6.884845, 3.51743], [3.854025, 4.337327, 4.158829], [5.753014, 6.040765, 14.346239], [7.682371, 7.761069, 13.145209], [3.837061, 5.224614, 12.472252], [5.759332, 6.911845, 11.614304], [5.760503, 4.374855, 10.681749], [3.838482, 6.069316, 9.8573], [5.760762, 7.763778, 9.032851], [5.761932, 5.226788, 8.100296], [7.684203, 6.914018, 7.242348], [3.838893, 4.377563, 6.569391], [5.76825, 6.097868, 5.368361], [1.900789, 3.503248, 15.555771], [1.903124, 0.955729, 16.19717], [7.667944, 2.66085, 17.117439], [7.667665, 0.11737, 18.029207], [1.90106, 1.806899, 18.804414], [5.744614, -0.77176, 19.70333], [5.775905, 1.735617, 0.910186], [7.697899, 3.425146, 1.685393], [7.69762, 0.881667, 2.597161], [5.773841, 2.586787, 3.51743], [5.776175, 0.039269, 4.158829], [7.675164, 1.742707, 14.346239], [1.915921, 3.463011, 13.145209], [5.759211, 0.926556, 12.472252], [7.681482, 2.613787, 11.614304], [7.682653, 0.076797, 10.681749], [5.760632, 1.771258, 9.8573], [7.682912, 3.46572, 9.032851], [7.684082, 0.92873, 8.100296], [1.917753, 2.61596, 7.242348], [5.761043, 0.079505, 6.569391], [7.6904, 1.79981, 5.368361], [3.822939, 7.801306, 15.555771], [3.825274, 5.253787, 16.19717], [1.901494, 6.958908, 17.117439], [1.901215, 4.415428, 18.029207], [3.82321, 6.104957, 18.804414], [7.666764, 3.526299, 19.70333], [7.698055, 6.033675, 0.910186], [1.931449, 7.723204, 1.685393], [1.93117, 5.179725, 2.597161], [7.695991, 6.884845, 3.51743], [7.698325, 4.337327, 4.158829], [1.908714, 6.040765, 14.346239], [3.838071, 7.761069, 13.145209], [7.681361, 5.224614, 12.472252], [1.915032, 6.911845, 11.614304], [1.916203, 4.374855, 10.681749], [7.682782, 6.069316, 9.8573], [1.916462, 7.763778, 9.032851], [1.917632, 5.226788, 8.100296], [3.839903, 6.914018, 7.242348], [7.683193, 4.377563, 6.569391], [1.92395, 6.097868, 5.368361]]}, "relaxed_by_dft_angstrom": {"symbols": ["Ir", "Ir", "Ir", "Ir", "Ir", "Ir", "Ir", "Ir", "Ir", "Ir", "Ir", "Ir", "Ir", "Ir", "Ir", "Ir", "Ir", "Ir", "Ir", "Ir", "Ir", "Ir", "Ir", "Ir", "Ir", "Ir", "Ir", "Ir", "Ir", "Ir", "Ir", "Ir", "Ir", "Ir", "Ir", "Ir", "Ir", "Ir", "Ir", "Ir", "Ir", "Ir", "Ir", "Ir", "Ir", "Ir", "Ir", "Ir", "Ir", "Ir", "Ir", "Ir", "Ir", "Ir", "Ir", "Ir", "Ir", "Ir", "Ir", "Ir", "Ir", "Ir", "Ir", "Ir", "Ir", "Ir", "Ir", "Ir", "Ir", "Ir", "Ir", "Ir", "Ir", "Ir", "Ir", "Ir", "Ir", "Ir", "Ir", "Ir", "Ir", "Ir", "Ir", "Ir", "Ir", "Ir", "Ir", "Ir"], "cell": [[7.6886, 0.0, 0.0], [0.0, 8.596116, 0.0], [1.890114, -0.787977, 19.69206]], "positions": [[5.74507, 3.507151, 15.552543], [5.747005, 0.956034, 16.211395], [3.823816, 2.675228, 17.130633], [3.823173, 0.119091, 18.03017], [5.745044, 1.812595, 18.803664], [9.588914, -0.771759, 19.70333], [1.93192, 1.729922, 0.910936], [3.853791, 3.423425, 1.68443], [3.853148, 0.867288, 2.583967], [1.929959, 2.586482, 3.503205], [1.931894, 0.035366, 4.162057], [3.831095, 1.735178, 14.336162], [5.760134, 3.450643, 13.148311], [1.9144, 0.919624, 12.457436], [3.837119, 2.622709, 11.604818], [3.838188, 0.066675, 10.683471], [1.916332, 1.771258, 9.8573], [3.838776, 3.475842, 9.031129], [3.839846, 0.919807, 8.109782], [5.762564, 2.622892, 7.257164], [1.91683, 0.091873, 6.566289], [3.84587, 1.807338, 5.378438], [7.66722, 7.805209, 15.552543], [7.669155, 5.254092, 16.211395], [5.745966, 6.973286, 17.130633], [5.745323, 4.417149, 18.03017], [7.667194, 6.110653, 18.803664], [3.822464, 3.526299, 19.70333], [3.85407, 6.02798, 0.910936], [5.775941, 7.721483, 1.68443], [5.775298, 5.165346, 2.583967], [3.852109, 6.88454, 3.503205], [3.854044, 4.333424, 4.162057], [5.753245, 6.033236, 14.336162], [7.682284, 7.748701, 13.148311], [3.83655, 5.217682, 12.457436], [5.759269, 6.920767, 11.604818], [5.760338, 4.364733, 10.683471], [3.838482, 6.069316, 9.8573], [5.760926, 7.7739, 9.031129], [5.761996, 5.217865, 8.109782], [7.684714, 6.92095, 7.257164], [3.83898, 4.389931, 6.566289], [5.76802, 6.105396, 5.378438], [1.90077, 3.507151, 15.552543], [1.902705, 0.956034, 16.211395], [7.668116, 2.675228, 17.130633], [7.667473, 0.119091, 18.03017], [1.900744, 1.812595, 18.803664], [5.744614, -0.771759, 19.70333], [5.77622, 1.729922, 0.910936], [7.698091, 3.423425, 1.68443], [7.697448, 0.867288, 2.583967], [5.774259, 2.586482, 3.503205], [5.776194, 0.035366, 4.162057], [7.675395, 1.735178, 14.336162], [1.915834, 3.450643, 13.148311], [5.7587, 0.919624, 12.457436], [7.681419, 2.622709, 11.604818], [7.682488, 0.066675, 10.683471], [5.760632, 1.771258, 9.8573], [7.683076, 3.475842, 9.031129], [7.684146, 0.919807, 8.109782], [1.918264, 2.622892, 7.257164], [5.76113, 0.091873, 6.566289], [7.69017, 1.807338, 5.378438], [3.82292, 7.805209, 15.552543], [3.824855, 5.254092, 16.211395], [1.901666, 6.973286, 17.130633], [1.901023, 4.417149, 18.03017], [3.822894, 6.110653, 18.803664], [7.666764, 3.526299, 19.70333], [7.69837, 6.02798, 0.910936], [1.931641, 7.721483, 1.68443], [1.930998, 5.165346, 2.583967], [7.696409, 6.88454, 3.503205], [7.698344, 4.333424, 4.162057], [1.908945, 6.033236, 14.336162], [3.837984, 7.748701, 13.148311], [7.68085, 5.217682, 12.457436], [1.914969, 6.920767, 11.604818], [1.916038, 4.364733, 10.683471], [7.682782, 6.069316, 9.8573], [1.916626, 7.7739, 9.031129], [1.917696, 5.217865, 8.109782], [3.840414, 6.92095, 7.257164], [7.68328, 4.389931, 6.566289], [1.92372, 6.105396, 5.378438]]}}, {"cell": "Σ5(210) tilt boundary with one Sb", "site": "in place of one Ir, 0.2 Å from site 2, 10 neighbours at 2.46–3.07 Å and the next at 3.70", "energy_from_the_grain_eV": -1.28, "k_mesh": [4, 4, 2], "energy_eV": -1046023.9979312198, "stress_GPa": [[2.9196, 0.0151, -0.1175], [0.0151, 3.0095, 0.1316], [-0.1175, 0.1316, -1.9727]], "total_site_moment_bohr_magnetons": 0.0, "start_made_by": "relaxation in the learned potential PET-OMat", "start_angstrom": {"symbols": ["Ir", "Ir", "Ir", "Ir", "Ir", "Ir", "Ir", "Ir", "Ir", "Ir", "Ir", "Ir", "Ir", "Ir", "Ir", "Ir", "Ir", "Ir", "Ir", "Ir", "Ir", "Ir", "Ir", "Ir", "Ir", "Ir", "Ir", "Ir", "Ir", "Ir", "Ir", "Ir", "Ir", "Ir", "Ir", "Ir", "Ir", "Ir", "Ir", "Ir", "Ir", "Ir", "Ir", "Ir", "Ir", "Ir", "Ir", "Ir", "Ir", "Ir", "Ir", "Ir", "Ir", "Ir", "Ir", "Ir", "Ir", "Ir", "Ir", "Ir", "Ir", "Ir", "Ir", "Ir", "Ir", "Ir", "Ir", "Ir", "Ir", "Ir", "Ir", "Ir", "Ir", "Ir", "Ir", "Ir", "Ir", "Ir", "Sb", "Ir", "Ir", "Ir", "Ir", "Ir", "Ir", "Ir", "Ir", "Ir"], "cell": [[7.6886, 0.0, 0.0], [0.0, 8.596116, 0.0], [1.890114, -0.787977, 19.69206]], "positions": [[5.753623, 3.420095, 15.568994], [5.750635, 0.889184, 16.229243], [3.826519, 2.597012, 17.140514], [3.825875, 0.041048, 18.040114], [5.74731, 1.739506, 18.815394], [9.589488, -0.838652, 19.715206], [1.935512, 1.660341, 0.91194], [3.85654, 3.356717, 1.690103], [3.855923, 0.810385, 2.589916], [1.935381, 2.536323, 3.507938], [1.934453, -0.029832, 4.164754], [3.828429, 1.825806, 14.384966], [5.764446, 3.550078, 13.156499], [1.833544, 1.040883, 12.435164], [3.834004, 2.681069, 11.613911], [3.835413, 0.175617, 10.625472], [1.91136, 1.862109, 9.843036], [3.835771, 3.565178, 9.027663], [3.83663, 1.014976, 8.073891], [5.764243, 2.699741, 7.244235], [1.909785, 0.177617, 6.56132], [3.84186, 1.825527, 5.420842], [7.670291, 7.719537, 15.562037], [7.671474, 5.187146, 16.252521], [5.757879, 6.898884, 17.148006], [5.747441, 4.340165, 18.038737], [7.670456, 6.036343, 18.823382], [3.824906, 3.458913, 19.717641], [3.856966, 5.959653, 0.917313], [5.779305, 7.655791, 1.689675], [5.778507, 5.108891, 2.591458], [3.855109, 6.836228, 3.506919], [3.858165, 4.272654, 4.169503], [5.789895, 5.977619, 14.417405], [7.678659, 7.852141, 13.161204], [3.833907, 5.242987, 12.424366], [5.781967, 6.990119, 11.599495], [5.757958, 4.44759, 10.677754], [3.835055, 6.160758, 9.87566], [5.756795, 7.860275, 9.021079], [5.762243, 5.305176, 8.10851], [7.681867, 6.999778, 7.241611], [3.835613, 4.478071, 6.568911], [5.760744, 6.122132, 5.40516], [1.898375, 3.419916, 15.568682], [1.903541, 0.889278, 16.229301], [7.670601, 2.604408, 17.145151], [7.670233, 0.043557, 18.032983], [1.904381, 1.739177, 18.81453], [5.749022, -0.839101, 19.715101], [5.778983, 1.662499, 0.916609], [7.701509, 3.356085, 1.687326], [7.701077, 0.812102, 2.590287], [5.77463, 2.536876, 3.508861], [5.781535, -0.028676, 4.165542], [7.672836, 1.727616, 14.417673], [1.90444, 3.550711, 13.156465], [5.833596, 1.041392, 12.434277], [7.679217, 2.770079, 11.545962], [7.679307, 0.155134, 10.675468], [5.759035, 1.862204, 9.842837], [7.679856, 3.563362, 9.001731], [7.681071, 0.994695, 8.104496], [1.910793, 2.699767, 7.244143], [5.760697, 0.177415, 6.561826], [7.686124, 1.819744, 5.399568], [3.827033, 7.694366, 15.575636], [3.827148, 5.176766, 16.232493], [1.895576, 6.899037, 17.147384], [1.904658, 4.340316, 18.038385], [3.825779, 6.037233, 18.815074], [7.669414, 3.457614, 19.718071], [7.701828, 5.959264, 0.917529], [1.934372, 7.655286, 1.686709], [1.934226, 5.108687, 2.592259], [7.69931, 6.833834, 3.506628], [7.702017, 4.265299, 4.165805], [1.866672, 5.978148, 14.418047], [3.835678, 7.926277, 13.139535], [7.677757, 5.295391, 12.488163], [1.88715, 6.99027, 11.599714], [1.912628, 4.447522, 10.67775], [7.680049, 6.144323, 9.828275], [1.914707, 7.860568, 9.020624], [1.911276, 5.305056, 8.108396], [3.837526, 6.992227, 7.256741], [7.679725, 4.487807, 6.560561], [1.92352, 6.120808, 5.4037]]}, "relaxed_by_dft_angstrom": {"symbols": ["Ir", "Ir", "Ir", "Ir", "Ir", "Ir", "Ir", "Ir", "Ir", "Ir", "Ir", "Ir", "Ir", "Ir", "Ir", "Ir", "Ir", "Ir", "Ir", "Ir", "Ir", "Ir", "Ir", "Ir", "Ir", "Ir", "Ir", "Ir", "Ir", "Ir", "Ir", "Ir", "Ir", "Ir", "Ir", "Ir", "Ir", "Ir", "Ir", "Ir", "Ir", "Ir", "Ir", "Ir", "Ir", "Ir", "Ir", "Ir", "Ir", "Ir", "Ir", "Ir", "Ir", "Ir", "Ir", "Ir", "Ir", "Ir", "Ir", "Ir", "Ir", "Ir", "Ir", "Ir", "Ir", "Ir", "Ir", "Ir", "Ir", "Ir", "Ir", "Ir", "Ir", "Ir", "Ir", "Ir", "Ir", "Ir", "Sb", "Ir", "Ir", "Ir", "Ir", "Ir", "Ir", "Ir", "Ir", "Ir"], "cell": [[7.6886, 0.0, 0.0], [0.0, 8.596116, 0.0], [1.890114, -0.787977, 19.69206]], "positions": [[5.753382, 3.404637, 15.570782], [5.747505, 0.880044, 16.223791], [3.825135, 2.588553, 17.139772], [3.824719, 0.03366, 18.037765], [5.746639, 1.726515, 18.812794], [9.588462, -0.849125, 19.714384], [1.934064, 1.648684, 0.911787], [3.855499, 3.346604, 1.688067], [3.854631, 0.803134, 2.587453], [1.931399, 2.529288, 3.510193], [1.934199, -0.039473, 4.164699], [3.827969, 1.804941, 14.412944], [5.765726, 3.564554, 13.156698], [1.84366, 1.045715, 12.439116], [3.835603, 2.701632, 11.592653], [3.836911, 0.193141, 10.626182], [1.913282, 1.874051, 9.845075], [3.83747, 3.574431, 9.020365], [3.838361, 1.025922, 8.070992], [5.763583, 2.7102, 7.244067], [1.91457, 0.189606, 6.559321], [3.841647, 1.829825, 5.424804], [7.669132, 7.720928, 15.562122], [7.670818, 5.178793, 16.237068], [5.758024, 6.885939, 17.138717], [5.747425, 4.327441, 18.037198], [7.668826, 6.022597, 18.819208], [3.823692, 3.447916, 19.718048], [3.854514, 5.948883, 0.911768], [5.777078, 7.644001, 1.687259], [5.776649, 5.101846, 2.5904], [3.854032, 6.828162, 3.507675], [3.856075, 4.260677, 4.170288], [5.790171, 5.981753, 14.43504], [7.68071, 7.861051, 13.161564], [3.835589, 5.255522, 12.432641], [5.775793, 7.001534, 11.593825], [5.760931, 4.461232, 10.674852], [3.836636, 6.172521, 9.875087], [5.761785, 7.878491, 9.016112], [5.765342, 5.317749, 8.104108], [7.68332, 7.008975, 7.240405], [3.838524, 4.494069, 6.568765], [5.758412, 6.132678, 5.417885], [1.896421, 3.404318, 15.570767], [1.903567, 0.879766, 16.223639], [7.669226, 2.59975, 17.14461], [7.66858, 0.031341, 18.033457], [1.90234, 1.726562, 18.812236], [5.747831, -0.849944, 19.713738], [5.777536, 1.650705, 0.913317], [7.699913, 3.345447, 1.685154], [7.699631, 0.804684, 2.5886], [5.775484, 2.53122, 3.508684], [5.779334, -0.037325, 4.165112], [7.672647, 1.728407, 14.427948], [1.907503, 3.565018, 13.15662], [5.827187, 1.045595, 12.43831], [7.680448, 2.765796, 11.56348], [7.681206, 0.164684, 10.678672], [5.760376, 1.874345, 9.845055], [7.681735, 3.573652, 9.0042], [7.682542, 1.007892, 8.099715], [1.914347, 2.709996, 7.244144], [5.760322, 0.189683, 6.55954], [7.687024, 1.831025, 5.41633], [3.824666, 7.67575, 15.585249], [3.82541, 5.164547, 16.23676], [1.89181, 6.886707, 17.13955], [1.902199, 4.328332, 18.037362], [3.824383, 6.02607, 18.813187], [7.668067, 3.447374, 19.720898], [7.700935, 5.9487, 0.913072], [1.933382, 7.64511, 1.68401], [1.932871, 5.102001, 2.591383], [7.696541, 6.828362, 3.511188], [7.70069, 4.259347, 4.166323], [1.86616, 5.982398, 14.435635], [3.837508, 7.940972, 13.141626], [7.679203, 5.307141, 12.481727], [1.896637, 7.002175, 11.594811], [1.91262, 4.461273, 10.674563], [7.681437, 6.156168, 9.822562], [1.912889, 7.878058, 9.016046], [1.911666, 5.3177, 8.103351], [3.839006, 7.003099, 7.247991], [7.681627, 4.493004, 6.557491], [1.928054, 6.12972, 5.413908]]}}, {"cell": "Σ5(210) tilt boundary with one Sb", "site": "in place of one Ir, 0.1 Å from site 3, 12 neighbours at 2.81–3.00 Å and the next at 3.84", "energy_from_the_grain_eV": -1.152, "k_mesh": [4, 4, 2], "energy_eV": -1046023.8405339675, "stress_GPa": [[3.0886, 0.0053, -0.0979], [0.0053, 3.4694, -0.3211], [-0.0979, -0.3211, -3.0966]], "total_site_moment_bohr_magnetons": 0.0, "start_made_by": "relaxation in the learned potential PET-OMat", "start_angstrom": {"symbols": ["Ir", "Ir", "Ir", "Ir", "Ir", "Ir", "Ir", "Ir", "Ir", "Ir", "Ir", "Ir", "Ir", "Ir", "Ir", "Ir", "Ir", "Ir", "Ir", "Ir", "Ir", "Ir", "Ir", "Ir", "Ir", "Ir", "Ir", "Ir", "Ir", "Ir", "Ir", "Ir", "Ir", "Ir", "Ir", "Ir", "Ir", "Ir", "Ir", "Ir", "Ir", "Ir", "Ir", "Ir", "Ir", "Ir", "Ir", "Ir", "Ir", "Ir", "Ir", "Ir", "Ir", "Ir", "Ir", "Ir", "Ir", "Ir", "Ir", "Ir", "Ir", "Ir", "Ir", "Ir", "Ir", "Ir", "Ir", "Ir", "Ir", "Ir", "Ir", "Ir", "Ir", "Ir", "Ir", "Ir", "Ir", "Ir", "Ir", "Ir", "Ir", "Ir", "Ir", "Ir", "Ir", "Ir", "Ir", "Sb"], "cell": [[7.6886, 0.0, 0.0], [0.0, 8.596116, 0.0], [1.890114, -0.787977, 19.69206]], "positions": [[5.746919, 3.514704, 15.554822], [5.751326, 0.961596, 16.20971], [3.826738, 2.680304, 17.128839], [3.826608, 0.125094, 18.029429], [5.750808, 1.817939, 18.791815], [9.591582, -0.762722, 19.698069], [1.935664, 1.7386, 0.903012], [3.857862, 3.435284, 1.664405], [3.866853, 0.888611, 2.577544], [1.93403, 2.639099, 3.483343], [1.935892, 0.107348, 4.146761], [3.829986, 1.737136, 14.344028], [5.755844, 3.439307, 13.159774], [1.910867, 0.905804, 12.472781], [3.834608, 2.607249, 11.629647], [3.834846, 0.056468, 10.700059], [1.912144, 1.760489, 9.877138], [3.835522, 3.467529, 9.064338], [3.843304, 0.921124, 8.128232], [5.757724, 2.607115, 7.301032], [1.912462, 0.128365, 6.586533], [3.840954, 1.813699, 5.381014], [7.670954, 7.811064, 15.555067], [7.672184, 5.259967, 16.211027], [5.747359, 6.980361, 17.127176], [5.750315, 4.426883, 18.019472], [7.670467, 6.11758, 18.792106], [3.825859, 3.522178, 19.669455], [3.855082, 6.038554, 0.888765], [5.78013, 7.744587, 1.657426], [5.779391, 5.182802, 2.560207], [3.875564, 6.90967, 3.447725], [3.893905, 4.330781, 4.154782], [5.751473, 6.036644, 14.345979], [7.681465, 7.740134, 13.158393], [3.833535, 5.207486, 12.488381], [5.755334, 6.906012, 11.634705], [5.756436, 4.356936, 10.704883], [3.832031, 6.056672, 9.893927], [5.75632, 7.776099, 9.071486], [5.757222, 5.215242, 8.145627], [7.66161, 6.928294, 7.328411], [3.86674, 4.362948, 6.580275], [5.766708, 6.092924, 5.38004], [1.905355, 3.51668, 15.555034], [1.904334, 0.962352, 16.209633], [7.671519, 2.681731, 17.12568], [7.670982, 0.127526, 18.021227], [1.901963, 1.818158, 18.792097], [5.748655, -0.762723, 19.698235], [5.780094, 1.743336, 0.887502], [7.7016, 3.435549, 1.664753], [7.691357, 0.889171, 2.577951], [5.778795, 2.586976, 3.473488], [5.779353, 0.046604, 4.166465], [7.674338, 1.736298, 14.341134], [1.911205, 3.432367, 13.160122], [5.754884, 0.907865, 12.484339], [7.676239, 2.606521, 11.629917], [7.677257, 0.056292, 10.69896], [5.756196, 1.762003, 9.893381], [7.678232, 3.467041, 9.064765], [7.672599, 0.921219, 8.127449], [1.913784, 2.651821, 7.292027], [5.756703, 0.078258, 6.573091], [7.693721, 1.81276, 5.380777], [3.825702, 7.815109, 15.556787], [3.827702, 5.26172, 16.211447], [1.906648, 6.980288, 17.127968], [1.903089, 4.427657, 18.021277], [3.826847, 6.120073, 18.802537], [7.669952, 3.537656, 19.694302], [7.705108, 6.038596, 0.888446], [1.935478, 7.730391, 1.692907], [1.935388, 5.136421, 2.528523], [7.680424, 6.911518, 3.447375], [7.667664, 4.332515, 4.156941], [1.908393, 6.036741, 14.345947], [3.829771, 7.739614, 13.159334], [7.676489, 5.207648, 12.488298], [1.911251, 6.911793, 11.619991], [1.911788, 4.345501, 10.727199], [7.680168, 6.057043, 9.893261], [1.912231, 7.7626, 9.039251], [1.912199, 5.17169, 8.178849], [3.8552, 6.93005, 7.329216], [7.64382, 4.361558, 6.582227], [1.923778, 6.15799, 5.378014]]}, "relaxed_by_dft_angstrom": {"symbols": ["Ir", "Ir", "Ir", "Ir", "Ir", "Ir", "Ir", "Ir", "Ir", "Ir", "Ir", "Ir", "Ir", "Ir", "Ir", "Ir", "Ir", "Ir", "Ir", "Ir", "Ir", "Ir", "Ir", "Ir", "Ir", "Ir", "Ir", "Ir", "Ir", "Ir", "Ir", "Ir", "Ir", "Ir", "Ir", "Ir", "Ir", "Ir", "Ir", "Ir", "Ir", "Ir", "Ir", "Ir", "Ir", "Ir", "Ir", "Ir", "Ir", "Ir", "Ir", "Ir", "Ir", "Ir", "Ir", "Ir", "Ir", "Ir", "Ir", "Ir", "Ir", "Ir", "Ir", "Ir", "Ir", "Ir", "Ir", "Ir", "Ir", "Ir", "Ir", "Ir", "Ir", "Ir", "Ir", "Ir", "Ir", "Ir", "Ir", "Ir", "Ir", "Ir", "Ir", "Ir", "Ir", "Ir", "Ir", "Sb"], "cell": [[7.6886, 0.0, 0.0], [0.0, 8.596116, 0.0], [1.890114, -0.787977, 19.69206]], "positions": [[5.74532, 3.513696, 15.556865], [5.752271, 0.962395, 16.210772], [3.824892, 2.680999, 17.131684], [3.825291, 0.12816, 18.028366], [5.74988, 1.820869, 18.797261], [9.59208, -0.75989, 19.70113], [1.934473, 1.743948, 0.89554], [3.852262, 3.440877, 1.671998], [3.865044, 0.893637, 2.575231], [1.932317, 2.64136, 3.480261], [1.934268, 0.115637, 4.150326], [3.831938, 1.732228, 14.339058], [5.75753, 3.435784, 13.161664], [1.911316, 0.906686, 12.472043], [3.835386, 2.605807, 11.626559], [3.833974, 0.052943, 10.697389], [1.913384, 1.758181, 9.884076], [3.832694, 3.463838, 9.058187], [3.843823, 0.917378, 8.12915], [5.758384, 2.607504, 7.299018], [1.913666, 0.117899, 6.579137], [3.838585, 1.810609, 5.376128], [7.670274, 7.808461, 15.557445], [7.669809, 5.259899, 16.21118], [5.745085, 6.983882, 17.132294], [5.749235, 4.427402, 18.01974], [7.669367, 6.116919, 18.795274], [3.825307, 3.529851, 19.671534], [3.853522, 6.041552, 0.886905], [5.778957, 7.748588, 1.65783], [5.778222, 5.186131, 2.558101], [3.886314, 6.913277, 3.442751], [3.893603, 4.331968, 4.159968], [5.75295, 6.031987, 14.339554], [7.682756, 7.740022, 13.158507], [3.833929, 5.204804, 12.488874], [5.75619, 6.901336, 11.631117], [5.75709, 4.351496, 10.70403], [3.832018, 6.052835, 9.894976], [5.757505, 7.769194, 9.07172], [5.758416, 5.212078, 8.153555], [7.652343, 6.923344, 7.33055], [3.872214, 4.352249, 6.578306], [5.768259, 6.089983, 5.377665], [1.90477, 3.512308, 15.556571], [1.901441, 0.962222, 16.210635], [7.670831, 2.684581, 17.128393], [7.669967, 0.131482, 18.022461], [1.900716, 1.821483, 18.798184], [5.746537, -0.759913, 19.701753], [5.778872, 1.748996, 0.887441], [7.704989, 3.441276, 1.673541], [7.69022, 0.892996, 2.575534], [5.777856, 2.595549, 3.476661], [5.778175, 0.059168, 4.168578], [7.674759, 1.729725, 14.341069], [1.912445, 3.433969, 13.159414], [5.756213, 0.905821, 12.483349], [7.677364, 2.605628, 11.626785], [7.680242, 0.052907, 10.69585], [5.757117, 1.759146, 9.889649], [7.682718, 3.463222, 9.059825], [7.674206, 0.917753, 8.128991], [1.915079, 2.643665, 7.289937], [5.758156, 0.077108, 6.569399], [7.698315, 1.8102, 5.375858], [3.825627, 7.813719, 15.557788], [3.827554, 5.261871, 16.210079], [1.907178, 6.98223, 17.1317], [1.901984, 4.429232, 18.023211], [3.826234, 6.122995, 18.805265], [7.669068, 3.540701, 19.698287], [7.705017, 6.041308, 0.886659], [1.93431, 7.73024, 1.701426], [1.935008, 5.149586, 2.551092], [7.667131, 6.914416, 3.441907], [7.666718, 4.333823, 4.162285], [1.908263, 6.031594, 14.347024], [3.830971, 7.739054, 13.160059], [7.677942, 5.204674, 12.491146], [1.912037, 6.909915, 11.619695], [1.913201, 4.345187, 10.724202], [7.682105, 6.052834, 9.89538], [1.913305, 7.753869, 9.032972], [1.912396, 5.176278, 8.152932], [3.86664, 6.92495, 7.331778], [7.640246, 4.349512, 6.580384], [1.924817, 6.180854, 5.366898]]}}, {"cell": "Σ5(210) tilt boundary with one Sb", "site": "in place of one Ir, 0.3 Å from site 4, 11 neighbours at 2.67–3.03 Å and the next at 3.47", "energy_from_the_grain_eV": -0.929, "k_mesh": [4, 4, 2], "energy_eV": -1046023.6378027325, "stress_GPa": [[3.0551, 0.0105, -0.135], [0.0105, 3.5878, -0.3262], [-0.135, -0.3262, -2.4299]], "total_site_moment_bohr_magnetons": 0.0, "start_made_by": "relaxation in the learned potential PET-OMat", "start_angstrom": {"symbols": ["Ir", "Ir", "Ir", "Ir", "Ir", "Ir", "Ir", "Ir", "Ir", "Ir", "Ir", "Ir", "Ir", "Ir", "Ir", "Ir", "Ir", "Ir", "Ir", "Ir", "Ir", "Ir", "Ir", "Ir", "Ir", "Ir", "Ir", "Ir", "Ir", "Ir", "Ir", "Ir", "Ir", "Ir", "Ir", "Ir", "Ir", "Ir", "Ir", "Ir", "Ir", "Ir", "Ir", "Ir", "Ir", "Sb", "Ir", "Ir", "Ir", "Ir", "Ir", "Ir", "Ir", "Ir", "Ir", "Ir", "Ir", "Ir", "Ir", "Ir", "Ir", "Ir", "Ir", "Ir", "Ir", "Ir", "Ir", "Ir", "Ir", "Ir", "Ir", "Ir", "Ir", "Ir", "Ir", "Ir", "Ir", "Ir", "Ir", "Ir", "Ir", "Ir", "Ir", "Ir", "Ir", "Ir", "Ir", "Ir"], "cell": [[7.6886, 0.0, 0.0], [0.0, 8.596116, 0.0], [1.890114, -0.787977, 19.69206]], "positions": [[5.74719, 3.497764, 15.561937], [5.747298, 0.95285, 16.239192], [3.831721, 2.696967, 17.173996], [3.836745, 0.100584, 18.066864], [5.747063, 1.807624, 18.825334], [9.590316, -0.778779, 19.716925], [1.93206, 1.724403, 0.931334], [3.855746, 3.415084, 1.701488], [3.854861, 0.866131, 2.612407], [1.933155, 2.581289, 3.52618], [1.931424, 0.02682, 4.173011], [3.937434, 1.769856, 14.256322], [5.756949, 3.484484, 13.136647], [1.912821, 0.92613, 12.447635], [3.833807, 2.63699, 11.594092], [3.830019, 0.078032, 10.676465], [1.914316, 1.786422, 9.846824], [3.839101, 3.489353, 9.027872], [3.838182, 0.931207, 8.109178], [5.760931, 2.634451, 7.25595], [1.913557, 0.103863, 6.571871], [3.844121, 1.80955, 5.395338], [7.616512, 7.767801, 15.564671], [7.655453, 5.250114, 16.234176], [5.748093, 6.975669, 17.194882], [5.747392, 4.414441, 18.045971], [7.668693, 6.09017, 18.829612], [3.821886, 3.515356, 19.730932], [3.855986, 6.015848, 0.937442], [5.770934, 7.716601, 1.697029], [5.775096, 5.160651, 2.606058], [3.853807, 6.878788, 3.521705], [3.855775, 4.323903, 4.175381], [5.753056, 6.021018, 14.320806], [7.678929, 7.763412, 13.146468], [3.829847, 5.231819, 12.458911], [5.757301, 6.926597, 11.601941], [5.757785, 4.376257, 10.678377], [3.836448, 6.081711, 9.85992], [5.758653, 7.785916, 9.032843], [5.760444, 5.231132, 8.109729], [7.683192, 6.93073, 7.260944], [3.834755, 4.405567, 6.572543], [5.767161, 6.108661, 5.396099], [1.903137, 3.605062, 15.555616], [1.908378, 0.951887, 15.904308], [7.663129, 2.695254, 17.172824], [7.656252, 0.100288, 18.067444], [1.902395, 1.800044, 18.823648], [5.746009, -0.778082, 19.739576], [5.78004, 1.724715, 0.931357], [7.699798, 3.418028, 1.714036], [7.699348, 0.859529, 2.597944], [5.77467, 2.581438, 3.526288], [5.780244, 0.027506, 4.17331], [7.569748, 1.769675, 14.261663], [1.91337, 3.448723, 13.152091], [5.75686, 0.919267, 12.420897], [7.680794, 2.636772, 11.594566], [7.686178, 0.078245, 10.676633], [5.758227, 1.781311, 9.849307], [7.678325, 3.488583, 9.029316], [7.681504, 0.93126, 8.110069], [1.915825, 2.633998, 7.259865], [5.758875, 0.102681, 6.572322], [7.688956, 1.809033, 5.394098], [3.880001, 7.764685, 15.564205], [3.841842, 5.249174, 16.234263], [1.903041, 6.926303, 17.171561], [1.902371, 4.389211, 18.06737], [3.825236, 6.090139, 18.82897], [7.670634, 3.51537, 19.730634], [7.700392, 6.02196, 0.944585], [1.94049, 7.716553, 1.696865], [1.934865, 5.160407, 2.60575], [7.69811, 6.881587, 3.52156], [7.700473, 4.325436, 4.169386], [1.908249, 6.067387, 14.323794], [3.835839, 7.763588, 13.146262], [7.683659, 5.231742, 12.458528], [1.91297, 6.933831, 11.601979], [1.914019, 4.374895, 10.68493], [7.680273, 6.081534, 9.859961], [1.914519, 7.782975, 9.027887], [1.914987, 5.22635, 8.118487], [3.837802, 6.931328, 7.260953], [7.681934, 4.4047, 6.569817], [1.921108, 6.10831, 5.397525]]}, "relaxed_by_dft_angstrom": {"symbols": ["Ir", "Ir", "Ir", "Ir", "Ir", "Ir", "Ir", "Ir", "Ir", "Ir", "Ir", "Ir", "Ir", "Ir", "Ir", "Ir", "Ir", "Ir", "Ir", "Ir", "Ir", "Ir", "Ir", "Ir", "Ir", "Ir", "Ir", "Ir", "Ir", "Ir", "Ir", "Ir", "Ir", "Ir", "Ir", "Ir", "Ir", "Ir", "Ir", "Ir", "Ir", "Ir", "Ir", "Ir", "Ir", "Sb", "Ir", "Ir", "Ir", "Ir", "Ir", "Ir", "Ir", "Ir", "Ir", "Ir", "Ir", "Ir", "Ir", "Ir", "Ir", "Ir", "Ir", "Ir", "Ir", "Ir", "Ir", "Ir", "Ir", "Ir", "Ir", "Ir", "Ir", "Ir", "Ir", "Ir", "Ir", "Ir", "Ir", "Ir", "Ir", "Ir", "Ir", "Ir", "Ir", "Ir", "Ir", "Ir"], "cell": [[7.6886, 0.0, 0.0], [0.0, 8.596116, 0.0], [1.890114, -0.787977, 19.69206]], "positions": [[5.747508, 3.48384, 15.562381], [5.748243, 0.944515, 16.240432], [3.831618, 2.674021, 17.163016], [3.83683, 0.093492, 18.063897], [5.745806, 1.800664, 18.832011], [9.589807, -0.785791, 19.716433], [1.929808, 1.719772, 0.925075], [3.854666, 3.408377, 1.700542], [3.853447, 0.863484, 2.60821], [1.930792, 2.578074, 3.524352], [1.931823, 0.021354, 4.173651], [3.94246, 1.762869, 14.267636], [5.758316, 3.49316, 13.135187], [1.913382, 0.945054, 12.441023], [3.835509, 2.646878, 11.59627], [3.83106, 0.085984, 10.675346], [1.915857, 1.794625, 9.847985], [3.839185, 3.496472, 9.02888], [3.839757, 0.940004, 8.107357], [5.761045, 2.641465, 7.256769], [1.913638, 0.112396, 6.572596], [3.846556, 1.811085, 5.392271], [7.623153, 7.749824, 15.56984], [7.657615, 5.237711, 16.228312], [5.746989, 6.962444, 17.191648], [5.746297, 4.413025, 18.039701], [7.667079, 6.07933, 18.829489], [3.823373, 3.508934, 19.728541], [3.855247, 6.00814, 0.937405], [5.770786, 7.712093, 1.695748], [5.775623, 5.156033, 2.605446], [3.852339, 6.873892, 3.523329], [3.855042, 4.320412, 4.176178], [5.753271, 6.027783, 14.338823], [7.682123, 7.773366, 13.146948], [3.829983, 5.239702, 12.462055], [5.758021, 6.939316, 11.598474], [5.759264, 4.386996, 10.67892], [3.838323, 6.089195, 9.861972], [5.759394, 7.792185, 9.03083], [5.761152, 5.23921, 8.110859], [7.685277, 6.937656, 7.261653], [3.837457, 4.410506, 6.573005], [5.767342, 6.112555, 5.393776], [1.901524, 3.602803, 15.554097], [1.90705, 0.958254, 15.907181], [7.661766, 2.673809, 17.163505], [7.65453, 0.093468, 18.064442], [1.901398, 1.785282, 18.813633], [5.744813, -0.789077, 19.736243], [5.779798, 1.719029, 0.92476], [7.698572, 3.414078, 1.714635], [7.698575, 0.855395, 2.596647], [5.774745, 2.577956, 3.524651], [5.77812, 0.022245, 4.173258], [7.566677, 1.762879, 14.270942], [1.913866, 3.468418, 13.155091], [5.757541, 0.929276, 12.428691], [7.680587, 2.646703, 11.595267], [7.687122, 0.08623, 10.676109], [5.758655, 1.788001, 9.85316], [7.680212, 3.495222, 9.029802], [7.681666, 0.940791, 8.110382], [1.917497, 2.639874, 7.261141], [5.761739, 0.109796, 6.572939], [7.68812, 1.813993, 5.400101], [3.872057, 7.749243, 15.569069], [3.837245, 5.237325, 16.227978], [1.902626, 6.917991, 17.177303], [1.902029, 4.374111, 18.064609], [3.825162, 6.079273, 18.829635], [7.667242, 3.508861, 19.728822], [7.698974, 6.014053, 0.943082], [1.938496, 7.712007, 1.695685], [1.932002, 5.155695, 2.605132], [7.696763, 6.875708, 3.520429], [7.69981, 4.318416, 4.172324], [1.909395, 6.088901, 14.329121], [3.835119, 7.772789, 13.146121], [7.685143, 5.240236, 12.461895], [1.913783, 6.947409, 11.602243], [1.91502, 4.384767, 10.683993], [7.680198, 6.088981, 9.862885], [1.915516, 7.787292, 9.028722], [1.915811, 5.235878, 8.114506], [3.837389, 6.93625, 7.26117], [7.681568, 4.413396, 6.570981], [1.922704, 6.110812, 5.399097]]}}, {"cell": "clean Σ9(221) tilt boundary", "k_mesh": [4, 4, 2], "energy_eV": -1147066.0286513057, "stress_GPa": [[1.8334, -0.0, -0.0], [-0.0, 0.2645, -0.0], [-0.0, -0.0, -0.5815]], "total_site_moment_bohr_magnetons": 0.0, "start_made_by": "relaxation in the learned potential PET-OMat", "start_angstrom": {"symbols": ["Ir", "Ir", "Ir", "Ir", "Ir", "Ir", "Ir", "Ir", "Ir", "Ir", "Ir", "Ir", "Ir", "Ir", "Ir", "Ir", "Ir", "Ir", "Ir", "Ir", "Ir", "Ir", "Ir", "Ir", "Ir", "Ir", "Ir", "Ir", "Ir", "Ir", "Ir", "Ir", "Ir", "Ir", "Ir", "Ir", "Ir", "Ir", "Ir", "Ir", "Ir", "Ir", "Ir", "Ir", "Ir", "Ir", "Ir", "Ir", "Ir", "Ir", "Ir", "Ir", "Ir", "Ir", "Ir", "Ir", "Ir", "Ir", "Ir", "Ir", "Ir", "Ir", "Ir", "Ir", "Ir", "Ir", "Ir", "Ir", "Ir", "Ir", "Ir", "Ir", "Ir", "Ir", "Ir", "Ir", "Ir", "Ir", "Ir", "Ir", "Ir", "Ir", "Ir", "Ir", "Ir", "Ir", "Ir", "Ir", "Ir", "Ir", "Ir", "Ir", "Ir", "Ir", "Ir", "Ir"], "cell": [[8.154992, 0.0, -0.0], [-0.0, 8.154992, -0.0], [0.0, 0.0, 21.099792]], "positions": [[0.678684, 7.547526, 16.382604], [2.037849, 1.568102, 17.001145], [0.678684, 3.905621, 17.550378], [2.037849, 6.122814, 18.220064], [0.678684, 0.233562, 18.90288], [2.037849, 2.520916, 19.515899], [0.678684, 4.768518, 20.141892], [2.037849, 7.015633, 20.797578], [0.678684, 1.164961, 0.329285], [2.037849, 3.412075, 0.98497], [0.678684, 5.659678, 1.610963], [2.037849, 7.947032, 2.223982], [0.678684, 2.05778, 2.906798], [2.037849, 4.274973, 3.576485], [0.678684, 6.612492, 4.125717], [2.037849, 0.633068, 4.744258], [2.037849, 3.47003, 15.294155], [0.678684, 5.645598, 14.675613], [2.037849, 7.983117, 14.126381], [0.678684, 2.045318, 13.456694], [2.037849, 4.311058, 12.773879], [0.678684, 6.598411, 12.160859], [2.037849, 0.691023, 11.534866], [0.678684, 2.938137, 10.879181], [2.037849, 5.242457, 10.247682], [0.678684, 7.489571, 9.591996], [2.037849, 1.582182, 8.966003], [0.678684, 3.869536, 8.352984], [2.037849, 6.135276, 7.670168], [0.678684, 0.197477, 7.000481], [2.037849, 2.534996, 6.451249], [0.678684, 4.710563, 5.832708], [3.397014, 7.547526, 16.382604], [4.75618, 1.568102, 17.001145], [3.397014, 3.905621, 17.550378], [4.75618, 6.122814, 18.220064], [3.397014, 0.233562, 18.90288], [4.75618, 2.520916, 19.515899], [3.397014, 4.768518, 20.141892], [4.75618, 7.015633, 20.797578], [3.397014, 1.164961, 0.329285], [4.75618, 3.412075, 0.98497], [3.397014, 5.659678, 1.610963], [4.75618, 7.947032, 2.223982], [3.397014, 2.05778, 2.906798], [4.75618, 4.274973, 3.576485], [3.397014, 6.612492, 4.125717], [4.75618, 0.633068, 4.744258], [4.75618, 3.47003, 15.294155], [3.397014, 5.645598, 14.675613], [4.75618, 7.983117, 14.126381], [3.397014, 2.045318, 13.456694], [4.75618, 4.311058, 12.773879], [3.397014, 6.598411, 12.160859], [4.75618, 0.691023, 11.534866], [3.397014, 2.938137, 10.879181], [4.75618, 5.242457, 10.247682], [3.397014, 7.489571, 9.591996], [4.75618, 1.582182, 8.966003], [3.397014, 3.869536, 8.352984], [4.75618, 6.135276, 7.670168], [3.397014, 0.197477, 7.000481], [4.75618, 2.534996, 6.451249], [3.397014, 4.710563, 5.832708], [6.115345, 7.547526, 16.382604], [7.47451, 1.568102, 17.001145], [6.115345, 3.905621, 17.550378], [7.47451, 6.122814, 18.220064], [6.115345, 0.233562, 18.90288], [7.47451, 2.520916, 19.515899], [6.115345, 4.768518, 20.141892], [7.47451, 7.015633, 20.797578], [6.115345, 1.164961, 0.329285], [7.47451, 3.412075, 0.98497], [6.115345, 5.659678, 1.610963], [7.47451, 7.947032, 2.223982], [6.115345, 2.05778, 2.906798], [7.47451, 4.274973, 3.576485], [6.115345, 6.612492, 4.125717], [7.47451, 0.633068, 4.744258], [7.47451, 3.47003, 15.294155], [6.115345, 5.645598, 14.675613], [7.47451, 7.983117, 14.126381], [6.115345, 2.045318, 13.456694], [7.47451, 4.311058, 12.773879], [6.115345, 6.598411, 12.160859], [7.47451, 0.691023, 11.534866], [6.115345, 2.938137, 10.879181], [7.47451, 5.242457, 10.247682], [6.115345, 7.489571, 9.591996], [7.47451, 1.582182, 8.966003], [6.115345, 3.869536, 8.352984], [7.47451, 6.135276, 7.670168], [6.115345, 0.197477, 7.000481], [7.47451, 2.534996, 6.451249], [6.115345, 4.710563, 5.832708]]}, "relaxed_by_dft_angstrom": {"symbols": ["Ir", "Ir", "Ir", "Ir", "Ir", "Ir", "Ir", "Ir", "Ir", "Ir", "Ir", "Ir", "Ir", "Ir", "Ir", "Ir", "Ir", "Ir", "Ir", "Ir", "Ir", "Ir", "Ir", "Ir", "Ir", "Ir", "Ir", "Ir", "Ir", "Ir", "Ir", "Ir", "Ir", "Ir", "Ir", "Ir", "Ir", "Ir", "Ir", "Ir", "Ir", "Ir", "Ir", "Ir", "Ir", "Ir", "Ir", "Ir", "Ir", "Ir", "Ir", "Ir", "Ir", "Ir", "Ir", "Ir", "Ir", "Ir", "Ir", "Ir", "Ir", "Ir", "Ir", "Ir", "Ir", "Ir", "Ir", "Ir", "Ir", "Ir", "Ir", "Ir", "Ir", "Ir", "Ir", "Ir", "Ir", "Ir", "Ir", "Ir", "Ir", "Ir", "Ir", "Ir", "Ir", "Ir", "Ir", "Ir", "Ir", "Ir", "Ir", "Ir", "Ir", "Ir", "Ir", "Ir"], "cell": [[8.154992, 0.0, 0.0], [0.0, 8.154992, 0.0], [0.0, 0.0, 21.099792]], "positions": [[0.678684, 7.545888, 16.38492], [2.037849, 1.570684, 17.001406], [0.678684, 3.912919, 17.555837], [2.037849, 6.133328, 18.237597], [0.678684, 0.245421, 18.905398], [2.037849, 2.519576, 19.513213], [0.678684, 4.77002, 20.144828], [2.037849, 7.016906, 20.796733], [0.678684, 1.163688, 0.330129], [2.037849, 3.410573, 0.982035], [0.678684, 5.661018, 1.613649], [2.037849, 7.935173, 2.221464], [0.678684, 2.047265, 2.889265], [2.037849, 4.267675, 3.571025], [0.678684, 6.609909, 4.125457], [2.037849, 0.634706, 4.741943], [2.037849, 3.468392, 15.291839], [0.678684, 5.64818, 14.675353], [2.037849, 7.990415, 14.120921], [0.678684, 2.055832, 13.439161], [2.037849, 4.322917, 12.77136], [0.678684, 6.597072, 12.163545], [2.037849, 0.692524, 11.531931], [0.678684, 2.93941, 10.880025], [2.037849, 5.241184, 10.246837], [0.678684, 7.488069, 9.594932], [2.037849, 1.583522, 8.963317], [0.678684, 3.857677, 8.355502], [2.037849, 6.124761, 7.687701], [0.678684, 0.190179, 7.005941], [2.037849, 2.532413, 6.45151], [0.678684, 4.712202, 5.835024], [3.397014, 7.545888, 16.38492], [4.75618, 1.570684, 17.001406], [3.397014, 3.912919, 17.555837], [4.75618, 6.133328, 18.237597], [3.397014, 0.245421, 18.905398], [4.75618, 2.519576, 19.513213], [3.397014, 4.77002, 20.144828], [4.75618, 7.016906, 20.796733], [3.397014, 1.163688, 0.330129], [4.75618, 3.410573, 0.982035], [3.397014, 5.661018, 1.613649], [4.75618, 7.935173, 2.221464], [3.397014, 2.047265, 2.889265], [4.75618, 4.267675, 3.571025], [3.397014, 6.609909, 4.125457], [4.75618, 0.634706, 4.741943], [4.75618, 3.468392, 15.291839], [3.397014, 5.64818, 14.675353], [4.75618, 7.990415, 14.120921], [3.397014, 2.055832, 13.439161], [4.75618, 4.322917, 12.77136], [3.397014, 6.597072, 12.163545], [4.75618, 0.692524, 11.531931], [3.397014, 2.93941, 10.880025], [4.75618, 5.241184, 10.246837], [3.397014, 7.488069, 9.594932], [4.75618, 1.583522, 8.963317], [3.397014, 3.857677, 8.355502], [4.75618, 6.124761, 7.687701], [3.397014, 0.190179, 7.005941], [4.75618, 2.532413, 6.45151], [3.397014, 4.712202, 5.835024], [6.115345, 7.545888, 16.38492], [7.47451, 1.570684, 17.001406], [6.115345, 3.912919, 17.555837], [7.47451, 6.133328, 18.237597], [6.115345, 0.245421, 18.905398], [7.47451, 2.519576, 19.513213], [6.115345, 4.77002, 20.144828], [7.47451, 7.016906, 20.796733], [6.115345, 1.163688, 0.330129], [7.47451, 3.410573, 0.982035], [6.115345, 5.661018, 1.613649], [7.47451, 7.935173, 2.221464], [6.115345, 2.047265, 2.889265], [7.47451, 4.267675, 3.571025], [6.115345, 6.609909, 4.125457], [7.47451, 0.634706, 4.741943], [7.47451, 3.468392, 15.291839], [6.115345, 5.64818, 14.675353], [7.47451, 7.990415, 14.120921], [6.115345, 2.055832, 13.439161], [7.47451, 4.322917, 12.77136], [6.115345, 6.597072, 12.163545], [7.47451, 0.692524, 11.531931], [6.115345, 2.93941, 10.880025], [7.47451, 5.241184, 10.246837], [6.115345, 7.488069, 9.594932], [7.47451, 1.583522, 8.963317], [6.115345, 3.857677, 8.355502], [7.47451, 6.124761, 7.687701], [6.115345, 0.190179, 7.005941], [7.47451, 2.532413, 6.45151], [6.115345, 4.712202, 5.835024]]}}, {"cell": "Σ9(221) tilt boundary with one Sb", "site": "in place of one Ir, 0.2 Å from site 2, with like sites only 2.72 Å apart, 11 neighbours at 2.55–3.22 Å and the next at 3.69", "energy_from_the_grain_eV": -0.937, "k_mesh": [4, 4, 2], "energy_eV": -1141616.1756214062, "stress_GPa": [[0.7778, -0.0, -0.0], [-0.0, -1.1104, 0.0824], [-0.0, 0.0824, -2.0169]], "total_site_moment_bohr_magnetons": 0.0, "start_made_by": "relaxation in the learned potential PET-OMat", "start_angstrom": {"symbols": ["Ir", "Ir", "Ir", "Ir", "Ir", "Ir", "Ir", "Ir", "Ir", "Ir", "Ir", "Ir", "Ir", "Ir", "Ir", "Ir", "Ir", "Ir", "Ir", "Ir", "Ir", "Ir", "Ir", "Ir", "Ir", "Ir", "Ir", "Ir", "Ir", "Ir", "Ir", "Ir", "Ir", "Ir", "Ir", "Ir", "Ir", "Ir", "Ir", "Ir", "Ir", "Ir", "Ir", "Ir", "Ir", "Ir", "Ir", "Ir", "Ir", "Ir", "Ir", "Ir", "Ir", "Ir", "Ir", "Ir", "Ir", "Ir", "Ir", "Ir", "Ir", "Ir", "Ir", "Ir", "Ir", "Ir", "Ir", "Ir", "Ir", "Ir", "Ir", "Ir", "Ir", "Ir", "Ir", "Ir", "Ir", "Ir", "Ir", "Ir", "Ir", "Sb", "Ir", "Ir", "Ir", "Ir", "Ir", "Ir", "Ir", "Ir", "Ir", "Ir", "Ir", "Ir", "Ir", "Ir"], "cell": [[8.154992, 0.0, 0.0], [0.0, 8.154992, 0.0], [0.0, 0.0, 21.099792]], "positions": [[0.680916, 7.556241, 16.395728], [2.038793, 1.58116, 17.022588], [0.682467, 3.916534, 17.565756], [2.038793, 6.135875, 18.247245], [0.68266, 0.243394, 18.92674], [2.038793, 2.523434, 19.530195], [0.677157, 4.77628, 20.156331], [2.038793, 7.01601, 20.812681], [0.681706, 1.166696, 0.345787], [2.038793, 3.415858, 0.992269], [0.679715, 5.662659, 1.627083], [2.038793, 7.936718, 2.231769], [0.680201, 2.052103, 2.898486], [2.038793, 4.269082, 3.578454], [0.679415, 6.615234, 4.134187], [2.038793, 0.638783, 4.745013], [2.038793, 3.465933, 15.289105], [0.715822, 5.66323, 14.656088], [2.038793, 7.995921, 14.120897], [0.687509, 2.068447, 13.412675], [2.038793, 4.299763, 12.756338], [0.67626, 6.606453, 12.161232], [2.038793, 0.685804, 11.513136], [0.681498, 2.938025, 10.853135], [2.038793, 5.24901, 10.245961], [0.676715, 7.493005, 9.584508], [2.038793, 1.59844, 8.966828], [0.678529, 3.869209, 8.346323], [2.038793, 6.131521, 7.68458], [0.682836, 0.193759, 7.001816], [2.038793, 2.53638, 6.450649], [0.680839, 4.715861, 5.834455], [3.396671, 7.556241, 16.395728], [4.748188, 1.578474, 17.057877], [3.395119, 3.916534, 17.565756], [4.755311, 6.136323, 18.248331], [3.394926, 0.243394, 18.92674], [4.752841, 2.523032, 19.540565], [3.400429, 4.77628, 20.156331], [4.756887, 7.017648, 20.813675], [3.39588, 1.166696, 0.345787], [4.756473, 3.415785, 0.996255], [3.397871, 5.662659, 1.627083], [4.757187, 7.938014, 2.231389], [3.397385, 2.052103, 2.898486], [4.757007, 4.268191, 3.581663], [3.398171, 6.615234, 4.134187], [4.758729, 0.637688, 4.746663], [4.722526, 3.393312, 15.294465], [3.361764, 5.66323, 14.656088], [4.720656, 8.046829, 14.120808], [3.390077, 2.068447, 13.412675], [4.740994, 4.319089, 12.727722], [3.401326, 6.606453, 12.161232], [4.756932, 0.696495, 11.518485], [3.396088, 2.938025, 10.853135], [4.760951, 5.256704, 10.241479], [3.400871, 7.493005, 9.584508], [4.757494, 1.59203, 8.949353], [3.399057, 3.869209, 8.346323], [4.755441, 6.128565, 7.681176], [3.39475, 0.193759, 7.001816], [4.757535, 2.540709, 6.444166], [3.396747, 4.715861, 5.834455], [6.116289, 7.606275, 16.400023], [7.48439, 1.578474, 17.057877], [6.116289, 3.884912, 17.595037], [7.477268, 6.136323, 18.248331], [6.116289, 0.248621, 18.938676], [7.479737, 2.523032, 19.540565], [6.116289, 4.775631, 20.157605], [7.475691, 7.017648, 20.813675], [6.116289, 1.167213, 0.347068], [7.476105, 3.415785, 0.996255], [6.116289, 5.662817, 1.625947], [7.475391, 7.938014, 2.231389], [6.116289, 2.05199, 2.899519], [7.475571, 4.268191, 3.581663], [6.116289, 6.613759, 4.133887], [7.473849, 0.637688, 4.746663], [7.510052, 3.393312, 15.294465], [6.116289, 5.595714, 14.824534], [7.511922, 8.046829, 14.120808], [6.116289, 2.06939, 13.429142], [7.491584, 4.319089, 12.727722], [6.116289, 6.611647, 12.179208], [7.475646, 0.696495, 11.518485], [6.116289, 2.942404, 10.876217], [7.471628, 5.256704, 10.241479], [6.116289, 7.502935, 9.570811], [7.475084, 1.59203, 8.949353], [6.116289, 3.865587, 8.353231], [7.477137, 6.128565, 7.681176], [6.116289, 0.195401, 7.014199], [7.475043, 2.540709, 6.444166], [6.116289, 4.716512, 5.836568]]}, "relaxed_by_dft_angstrom": {"symbols": ["Ir", "Ir", "Ir", "Ir", "Ir", "Ir", "Ir", "Ir", "Ir", "Ir", "Ir", "Ir", "Ir", "Ir", "Ir", "Ir", "Ir", "Ir", "Ir", "Ir", "Ir", "Ir", "Ir", "Ir", "Ir", "Ir", "Ir", "Ir", "Ir", "Ir", "Ir", "Ir", "Ir", "Ir", "Ir", "Ir", "Ir", "Ir", "Ir", "Ir", "Ir", "Ir", "Ir", "Ir", "Ir", "Ir", "Ir", "Ir", "Ir", "Ir", "Ir", "Ir", "Ir", "Ir", "Ir", "Ir", "Ir", "Ir", "Ir", "Ir", "Ir", "Ir", "Ir", "Ir", "Ir", "Ir", "Ir", "Ir", "Ir", "Ir", "Ir", "Ir", "Ir", "Ir", "Ir", "Ir", "Ir", "Ir", "Ir", "Ir", "Ir", "Sb", "Ir", "Ir", "Ir", "Ir", "Ir", "Ir", "Ir", "Ir", "Ir", "Ir", "Ir", "Ir", "Ir", "Ir"], "cell": [[8.154992, 0.0, 0.0], [0.0, 8.154992, 0.0], [0.0, 0.0, 21.099792]], "positions": [[0.680673, 7.558635, 16.398355], [2.038793, 1.576004, 17.020694], [0.68589, 3.917604, 17.570114], [2.038793, 6.137384, 18.245636], [0.681731, 0.244485, 18.927314], [2.038793, 2.525061, 19.528689], [0.678783, 4.777211, 20.1591], [2.038793, 7.015834, 20.811869], [0.681916, 1.167793, 0.346191], [2.038793, 3.41456, 0.994076], [0.680307, 5.663088, 1.628218], [2.038793, 7.938304, 2.231249], [0.678848, 2.054203, 2.900325], [2.038793, 4.271065, 3.578955], [0.679849, 6.616139, 4.133793], [2.038793, 0.639015, 4.743028], [2.038793, 3.468296, 15.286618], [0.729168, 5.671963, 14.642168], [2.038793, 7.999082, 14.125588], [0.679999, 2.064685, 13.413037], [2.038793, 4.293647, 12.751976], [0.675071, 6.60445, 12.153388], [2.038793, 0.687776, 11.518339], [0.681543, 2.938991, 10.85581], [2.038793, 5.249883, 10.241371], [0.67616, 7.493613, 9.584303], [2.038793, 1.594484, 8.963621], [0.67856, 3.869961, 8.346865], [2.038793, 6.132292, 7.685185], [0.685392, 0.195651, 6.99772], [2.038793, 2.538358, 6.447972], [0.679689, 4.718172, 5.834577], [3.396913, 7.558635, 16.398355], [4.747372, 1.583686, 17.050964], [3.391696, 3.917604, 17.570114], [4.755486, 6.134213, 18.244548], [3.395855, 0.244485, 18.927314], [4.752376, 2.523977, 19.540631], [3.398803, 4.777211, 20.1591], [4.757671, 7.019718, 20.814024], [3.39567, 1.167793, 0.346191], [4.757593, 3.415764, 0.995203], [3.397279, 5.663088, 1.628218], [4.75714, 7.940166, 2.232817], [3.398738, 2.054203, 2.900325], [4.757976, 4.271325, 3.579518], [3.397737, 6.616139, 4.133793], [4.757411, 0.6373, 4.748907], [4.713864, 3.392831, 15.295654], [3.348418, 5.671963, 14.642168], [4.726245, 8.032137, 14.120078], [3.397587, 2.064685, 13.413037], [4.752612, 4.320165, 12.735686], [3.402515, 6.60445, 12.153388], [4.756002, 0.698093, 11.518634], [3.396043, 2.938991, 10.85581], [4.76288, 5.25415, 10.240902], [3.401426, 7.493613, 9.584303], [4.757563, 1.590811, 8.94803], [3.399026, 3.869961, 8.346865], [4.754181, 6.132811, 7.676332], [3.392194, 0.195651, 6.99772], [4.758189, 2.542481, 6.446126], [3.397897, 4.718172, 5.834577], [6.116289, 7.589821, 16.409042], [7.485206, 1.583686, 17.050964], [6.116289, 3.88074, 17.594632], [7.477092, 6.134213, 18.244548], [6.116289, 0.244402, 18.934573], [7.480202, 2.523977, 19.540631], [6.116289, 4.775941, 20.152962], [7.474907, 7.019718, 20.814024], [6.116289, 1.166723, 0.344472], [7.474985, 3.415764, 0.995203], [6.116289, 5.662641, 1.624904], [7.475438, 7.940166, 2.232817], [6.116289, 2.052961, 2.90222], [7.474602, 4.271325, 3.579518], [6.116289, 6.61412, 4.134098], [7.475167, 0.6373, 4.748907], [7.518714, 3.392831, 15.295654], [6.116289, 5.569353, 14.857946], [7.506333, 8.032137, 14.120078], [6.116289, 2.062606, 13.438557], [7.479966, 4.320165, 12.735686], [6.116289, 6.621055, 12.178401], [7.476576, 0.698093, 11.518634], [6.116289, 2.941129, 10.873094], [7.469699, 5.25415, 10.240902], [6.116289, 7.507041, 9.571703], [7.475015, 1.590811, 8.94803], [6.116289, 3.868442, 8.355415], [7.478397, 6.132811, 7.676332], [6.116289, 0.195041, 7.014685], [7.474389, 2.542481, 6.446126], [6.116289, 4.716932, 5.837945]]}}, {"cell": "Σ9(221) tilt boundary with one Sb", "site": "in place of one Ir, 0.0 Å from site 1, with like sites only 2.72 Å apart, 10 neighbours at 2.59–2.77 Å and the next at 3.70", "energy_from_the_grain_eV": -0.587, "k_mesh": [4, 4, 2], "energy_eV": -1141615.8052509194, "stress_GPa": [[0.5135, -0.0, -0.0], [-0.0, -0.8763, -0.2095], [-0.0, -0.2095, -2.6885]], "total_site_moment_bohr_magnetons": 0.0, "start_made_by": "relaxation in the learned potential PET-OMat", "start_angstrom": {"symbols": ["Ir", "Ir", "Ir", "Ir", "Ir", "Ir", "Ir", "Ir", "Ir", "Ir", "Ir", "Ir", "Ir", "Ir", "Ir", "Ir", "Ir", "Ir", "Ir", "Ir", "Ir", "Ir", "Ir", "Ir", "Ir", "Ir", "Ir", "Ir", "Ir", "Ir", "Ir", "Ir", "Ir", "Ir", "Ir", "Ir", "Ir", "Ir", "Ir", "Ir", "Ir", "Ir", "Ir", "Ir", "Ir", "Ir", "Ir", "Ir", "Ir", "Ir", "Ir", "Ir", "Ir", "Ir", "Ir", "Ir", "Ir", "Ir", "Ir", "Ir", "Ir", "Ir", "Ir", "Ir", "Sb", "Ir", "Ir", "Ir", "Ir", "Ir", "Ir", "Ir", "Ir", "Ir", "Ir", "Ir", "Ir", "Ir", "Ir", "Ir", "Ir", "Ir", "Ir", "Ir", "Ir", "Ir", "Ir", "Ir", "Ir", "Ir", "Ir", "Ir", "Ir", "Ir", "Ir", "Ir"], "cell": [[8.154992, 0.0, 0.0], [0.0, 8.154992, 0.0], [0.0, 0.0, 21.099792]], "positions": [[0.722036, 7.56817, 16.393584], [2.038793, 1.599137, 17.036178], [0.678999, 3.944441, 17.555222], [2.038793, 6.128463, 18.249558], [0.680044, 0.258841, 18.923996], [2.038793, 2.539562, 19.532956], [0.683087, 4.783962, 20.181974], [2.038793, 7.032881, 20.823106], [0.681223, 1.178957, 0.351084], [2.038793, 3.433809, 0.987541], [0.679566, 5.676343, 1.640336], [2.038793, 7.94764, 2.238965], [0.68364, 2.06213, 2.905272], [2.038793, 4.275473, 3.584351], [0.680132, 6.6209, 4.147805], [2.038793, 0.647006, 4.745507], [2.038793, 3.461959, 15.290067], [0.67549, 5.646845, 14.670441], [2.038793, 7.973978, 14.100948], [0.681461, 2.051382, 13.431369], [2.038793, 4.316923, 12.763734], [0.68268, 6.580235, 12.140781], [2.038793, 0.68572, 11.517822], [0.682188, 2.932907, 10.871649], [2.038793, 5.234929, 10.237898], [0.680332, 7.482273, 9.583455], [2.038793, 1.574678, 8.953739], [0.680514, 3.8491, 8.349872], [2.038793, 6.11846, 7.685514], [0.679343, 0.180123, 6.998118], [2.038793, 2.530481, 6.453633], [0.680227, 4.706588, 5.838528], [3.35555, 7.56817, 16.393584], [4.736907, 1.620262, 17.055875], [3.398587, 3.944441, 17.555222], [4.7304, 6.142811, 18.299772], [3.397542, 0.258841, 18.923996], [4.754434, 2.543746, 19.544543], [3.394499, 4.783962, 20.181974], [4.752599, 7.030969, 20.827643], [3.396363, 1.178957, 0.351084], [4.755474, 3.428897, 1.008231], [3.39802, 5.676343, 1.640336], [4.755049, 7.94803, 2.242233], [3.393946, 2.06213, 2.905272], [4.756997, 4.279269, 3.584183], [3.397454, 6.6209, 4.147805], [4.757617, 0.646461, 4.747695], [4.753255, 3.456675, 15.283271], [3.402096, 5.646845, 14.670441], [4.719216, 7.972402, 14.053684], [3.396126, 2.051382, 13.431369], [4.74628, 4.302789, 12.742555], [3.394906, 6.580235, 12.140781], [4.758998, 0.689721, 11.507455], [3.395398, 2.932907, 10.871649], [4.757697, 5.234201, 10.232483], [3.397254, 7.482273, 9.583455], [4.755821, 1.576467, 8.953822], [3.397072, 3.8491, 8.349872], [4.757069, 6.118913, 7.684354], [3.398243, 0.180123, 6.998118], [4.75721, 2.531301, 6.450224], [3.39736, 4.706588, 5.838528], [6.116289, 7.515286, 16.370075], [7.495671, 1.620262, 17.055875], [6.116289, 3.913448, 17.568329], [7.502178, 6.142811, 18.299772], [6.116289, 0.288137, 18.987608], [7.478144, 2.543746, 19.544543], [6.116289, 4.786828, 20.161871], [7.47998, 7.030969, 20.827643], [6.116289, 1.186442, 0.369888], [7.477104, 3.428897, 1.008231], [6.116289, 5.67688, 1.632641], [7.477529, 7.94803, 2.242233], [6.116289, 2.057672, 2.893438], [7.475581, 4.279269, 3.584183], [6.116289, 6.621204, 4.14712], [7.474961, 0.646461, 4.747695], [7.479324, 3.456675, 15.283271], [6.116289, 5.609809, 14.606719], [7.513362, 7.972402, 14.053684], [6.116289, 2.047508, 13.431619], [7.486298, 4.302789, 12.742555], [6.116289, 6.593748, 12.150501], [7.47358, 0.689721, 11.507455], [6.116289, 2.931935, 10.866138], [7.474881, 5.234201, 10.232483], [6.116289, 7.481551, 9.581892], [7.476757, 1.576467, 8.953822], [6.116289, 3.8508, 8.35029], [7.475509, 6.118913, 7.684354], [6.116289, 0.181502, 6.997443], [7.475368, 2.531301, 6.450224], [6.116289, 4.706478, 5.838063]]}, "relaxed_by_dft_angstrom": {"symbols": ["Ir", "Ir", "Ir", "Ir", "Ir", "Ir", "Ir", "Ir", "Ir", "Ir", "Ir", "Ir", "Ir", "Ir", "Ir", "Ir", "Ir", "Ir", "Ir", "Ir", "Ir", "Ir", "Ir", "Ir", "Ir", "Ir", "Ir", "Ir", "Ir", "Ir", "Ir", "Ir", "Ir", "Ir", "Ir", "Ir", "Ir", "Ir", "Ir", "Ir", "Ir", "Ir", "Ir", "Ir", "Ir", "Ir", "Ir", "Ir", "Ir", "Ir", "Ir", "Ir", "Ir", "Ir", "Ir", "Ir", "Ir", "Ir", "Ir", "Ir", "Ir", "Ir", "Ir", "Ir", "Sb", "Ir", "Ir", "Ir", "Ir", "Ir", "Ir", "Ir", "Ir", "Ir", "Ir", "Ir", "Ir", "Ir", "Ir", "Ir", "Ir", "Ir", "Ir", "Ir", "Ir", "Ir", "Ir", "Ir", "Ir", "Ir", "Ir", "Ir", "Ir", "Ir", "Ir", "Ir"], "cell": [[8.154992, 0.0, 0.0], [0.0, 8.154992, 0.0], [0.0, 0.0, 21.099792]], "positions": [[0.721569, 7.567781, 16.40171], [2.038793, 1.600769, 17.028512], [0.682869, 3.933153, 17.560713], [2.038793, 6.131624, 18.257492], [0.676547, 0.258857, 18.924507], [2.038793, 2.53206, 19.538403], [0.684051, 4.78314, 20.17893], [2.038793, 7.035175, 20.821365], [0.679528, 1.17832, 0.355774], [2.038793, 3.430499, 0.988685], [0.67955, 5.67511, 1.640847], [2.038793, 7.94794, 2.239255], [0.684786, 2.063577, 2.906526], [2.038793, 4.27519, 3.585604], [0.679525, 6.621573, 4.146297], [2.038793, 0.647847, 4.74399], [2.038793, 3.47065, 15.294201], [0.675018, 5.654197, 14.658898], [2.038793, 7.985093, 14.113419], [0.677599, 2.052555, 13.435844], [2.038793, 4.314253, 12.768298], [0.681795, 6.576883, 12.136393], [2.038793, 0.689114, 11.521484], [0.683955, 2.92932, 10.869028], [2.038793, 5.231293, 10.235749], [0.679871, 7.482936, 9.586107], [2.038793, 1.571704, 8.951148], [0.682989, 3.850061, 8.349656], [2.038793, 6.122247, 7.684887], [0.679236, 0.180363, 6.99652], [2.038793, 2.529927, 6.453446], [0.681235, 4.708244, 5.839002], [3.356017, 7.567781, 16.40171], [4.728653, 1.619853, 17.056695], [3.394717, 3.933153, 17.560713], [4.730348, 6.139804, 18.286715], [3.401039, 0.258857, 18.924507], [4.754976, 2.546247, 19.548644], [3.393535, 4.78314, 20.17893], [4.754605, 7.02968, 20.824614], [3.398058, 1.17832, 0.355774], [4.757145, 3.4277, 1.008352], [3.398036, 5.67511, 1.640847], [4.756173, 7.949127, 2.242479], [3.3928, 2.063577, 2.906526], [4.757881, 4.280958, 3.584227], [3.398061, 6.621573, 4.146297], [4.759382, 0.644429, 4.749011], [4.752723, 3.468227, 15.284666], [3.402568, 5.654197, 14.658898], [4.717602, 7.968033, 14.057029], [3.399988, 2.052555, 13.435844], [4.74887, 4.298432, 12.737324], [3.395791, 6.576883, 12.136393], [4.758022, 0.688444, 11.518522], [3.393631, 2.92932, 10.869028], [4.757613, 5.23456, 10.232052], [3.397715, 7.482936, 9.586107], [4.756736, 1.575304, 8.954214], [3.394597, 3.850061, 8.349656], [4.757239, 6.121206, 7.682574], [3.39835, 0.180363, 6.99652], [4.756736, 2.532782, 6.449321], [3.396351, 4.708244, 5.839002], [6.116289, 7.510507, 16.359885], [7.503926, 1.619853, 17.056695], [6.116289, 3.905829, 17.571518], [7.502231, 6.139804, 18.286715], [6.116289, 0.287462, 18.973141], [7.477602, 2.546247, 19.548644], [6.116289, 4.790119, 20.161464], [7.477973, 7.02968, 20.824614], [6.116289, 1.185502, 0.366226], [7.475433, 3.4277, 1.008352], [6.116289, 5.676191, 1.626991], [7.476405, 7.949127, 2.242479], [6.116289, 2.060582, 2.900622], [7.474697, 4.280958, 3.584227], [6.116289, 6.617783, 4.141682], [7.473196, 0.644429, 4.749011], [7.479855, 3.468227, 15.284666], [6.116289, 5.61349, 14.603214], [7.514977, 7.968033, 14.057029], [6.116289, 2.049632, 13.44233], [7.483708, 4.298432, 12.737324], [6.116289, 6.592274, 12.143478], [7.474556, 0.688444, 11.518522], [6.116289, 2.930322, 10.865184], [7.474965, 5.23456, 10.232052], [6.116289, 7.485781, 9.582879], [7.475843, 1.575304, 8.954214], [6.116289, 3.850162, 8.35104], [7.475339, 6.121206, 7.682574], [6.116289, 0.1826, 6.996554], [7.475842, 2.532782, 6.449321], [6.116289, 4.707217, 5.839641]]}}, {"cell": "Σ9(221) tilt boundary with one Sb", "site": "in place of one Ir, 0.2 Å from site 4, with like sites only 2.72 Å apart, 11 neighbours at 2.68–2.91 Å and the next at 3.69", "energy_from_the_grain_eV": -0.55, "k_mesh": [4, 4, 2], "energy_eV": -1141615.789073376, "stress_GPa": [[0.4524, -0.0, -0.0], [-0.0, -1.3443, -0.0064], [-0.0, -0.0064, -2.0006]], "total_site_moment_bohr_magnetons": 0.0, "start_made_by": "relaxation in the learned potential PET-OMat", "start_angstrom": {"symbols": ["Ir", "Ir", "Ir", "Ir", "Ir", "Ir", "Ir", "Ir", "Ir", "Ir", "Ir", "Ir", "Ir", "Ir", "Ir", "Ir", "Ir", "Ir", "Ir", "Ir", "Ir", "Ir", "Ir", "Ir", "Ir", "Ir", "Ir", "Ir", "Sb", "Ir", "Ir", "Ir", "Ir", "Ir", "Ir", "Ir", "Ir", "Ir", "Ir", "Ir", "Ir", "Ir", "Ir", "Ir", "Ir", "Ir", "Ir", "Ir", "Ir", "Ir", "Ir", "Ir", "Ir", "Ir", "Ir", "Ir", "Ir", "Ir", "Ir", "Ir", "Ir", "Ir", "Ir", "Ir", "Ir", "Ir", "Ir", "Ir", "Ir", "Ir", "Ir", "Ir", "Ir", "Ir", "Ir", "Ir", "Ir", "Ir", "Ir", "Ir", "Ir", "Ir", "Ir", "Ir", "Ir", "Ir", "Ir", "Ir", "Ir", "Ir", "Ir", "Ir", "Ir", "Ir", "Ir", "Ir"], "cell": [[8.154992, 0.0, 0.0], [0.0, 8.154992, 0.0], [0.0, 0.0, 21.099792]], "positions": [[0.680428, 7.556626, 16.393881], [2.038793, 1.580084, 17.003643], [0.680158, 3.924385, 17.557546], [2.038793, 6.145756, 18.241306], [0.679723, 0.260183, 18.906357], [2.038793, 2.532077, 19.512014], [0.679688, 4.782074, 20.143107], [2.038793, 7.033934, 20.792097], [0.679464, 1.176708, 0.329624], [2.038793, 3.422674, 0.976278], [0.681392, 5.680309, 1.598434], [2.038793, 7.948312, 2.220457], [0.678927, 2.059442, 2.887573], [2.038793, 4.287838, 3.537139], [0.679261, 6.619413, 4.113931], [2.038793, 0.653729, 4.739637], [2.038793, 3.472964, 15.297706], [0.678058, 5.651502, 14.697954], [2.038793, 7.986473, 14.131303], [0.680487, 2.052675, 13.461998], [2.038793, 4.316876, 12.802819], [0.679578, 6.592924, 12.180728], [2.038793, 0.690745, 11.54855], [0.67933, 2.937613, 10.902948], [2.038793, 5.230129, 10.278769], [0.664725, 7.488553, 9.638638], [2.038793, 1.574237, 8.989342], [0.665725, 3.825847, 8.382058], [2.038793, 6.157489, 7.525959], [0.651432, 0.253726, 7.028803], [2.038793, 2.52098, 6.48518], [0.657292, 4.632514, 5.779094], [3.397158, 7.556626, 16.393881], [4.757642, 1.578392, 17.00264], [3.397428, 3.924385, 17.557546], [4.756821, 6.145156, 18.241356], [3.397863, 0.260183, 18.906357], [4.757195, 2.53258, 19.511742], [3.397898, 4.782074, 20.143107], [4.758071, 7.032771, 20.79203], [3.398122, 1.176708, 0.329624], [4.757518, 3.421844, 0.977277], [3.396194, 5.680309, 1.598434], [4.757728, 7.947531, 2.218531], [3.398659, 2.059442, 2.887573], [4.764158, 4.297326, 3.531079], [3.398325, 6.619413, 4.113931], [4.761126, 0.648306, 4.735942], [4.761129, 3.4722, 15.300777], [3.399529, 5.651502, 14.697954], [4.756355, 7.989105, 14.138349], [3.397099, 2.052675, 13.461998], [4.754924, 4.325375, 12.790857], [3.398008, 6.592924, 12.180728], [4.759681, 0.691954, 11.560406], [3.398256, 2.937613, 10.902948], [4.752544, 5.236682, 10.261858], [3.412861, 7.488553, 9.638638], [4.76624, 1.574532, 8.995286], [3.411861, 3.825847, 8.382058], [4.800133, 6.102847, 7.708328], [3.426154, 0.253726, 7.028803], [4.777627, 2.512532, 6.481275], [3.420294, 4.632514, 5.779094], [6.116289, 7.554915, 16.393104], [7.474936, 1.578392, 17.00264], [6.116289, 3.925206, 17.558639], [7.475757, 6.145156, 18.241356], [6.116289, 0.259294, 18.906333], [7.475383, 2.53258, 19.511742], [6.116289, 4.782665, 20.143412], [7.474508, 7.032771, 20.79203], [6.116289, 1.17592, 0.328612], [7.47506, 3.421844, 0.977277], [6.116289, 5.680086, 1.605641], [7.47485, 7.947531, 2.218531], [6.116289, 2.061476, 2.884327], [7.46842, 4.297326, 3.531079], [6.116289, 6.616609, 4.135011], [7.471453, 0.648306, 4.735942], [7.471449, 3.4722, 15.300777], [6.116289, 5.650761, 14.691262], [7.476223, 7.989105, 14.138349], [6.116289, 2.048592, 13.437767], [7.477654, 4.325375, 12.790857], [6.116289, 6.594173, 12.178767], [7.472897, 0.691954, 11.560406], [6.116289, 2.946598, 10.905811], [7.480034, 5.236682, 10.261858], [6.116289, 7.497418, 9.60403], [7.466338, 1.574532, 8.995286], [6.116289, 3.849863, 8.380327], [7.432445, 6.102847, 7.708328], [6.116289, 0.159838, 6.995878], [7.454951, 2.512532, 6.481275], [6.116289, 4.677574, 5.826224]]}, "relaxed_by_dft_angstrom": {"symbols": ["Ir", "Ir", "Ir", "Ir", "Ir", "Ir", "Ir", "Ir", "Ir", "Ir", "Ir", "Ir", "Ir", "Ir", "Ir", "Ir", "Ir", "Ir", "Ir", "Ir", "Ir", "Ir", "Ir", "Ir", "Ir", "Ir", "Ir", "Ir", "Sb", "Ir", "Ir", "Ir", "Ir", "Ir", "Ir", "Ir", "Ir", "Ir", "Ir", "Ir", "Ir", "Ir", "Ir", "Ir", "Ir", "Ir", "Ir", "Ir", "Ir", "Ir", "Ir", "Ir", "Ir", "Ir", "Ir", "Ir", "Ir", "Ir", "Ir", "Ir", "Ir", "Ir", "Ir", "Ir", "Ir", "Ir", "Ir", "Ir", "Ir", "Ir", "Ir", "Ir", "Ir", "Ir", "Ir", "Ir", "Ir", "Ir", "Ir", "Ir", "Ir", "Ir", "Ir", "Ir", "Ir", "Ir", "Ir", "Ir", "Ir", "Ir", "Ir", "Ir", "Ir", "Ir", "Ir", "Ir"], "cell": [[8.154992, 0.0, 0.0], [0.0, 8.154992, 0.0], [0.0, 0.0, 21.099792]], "positions": [[0.68001, 7.559045, 16.393633], [2.038793, 1.581889, 17.007214], [0.678577, 3.925798, 17.554082], [2.038793, 6.141609, 18.23839], [0.680803, 0.256655, 18.906433], [2.038793, 2.531316, 19.513718], [0.678868, 4.778725, 20.144297], [2.038793, 7.02936, 20.792119], [0.679927, 1.17337, 0.327858], [2.038793, 3.415611, 0.978676], [0.681677, 5.674135, 1.595829], [2.038793, 7.949492, 2.219992], [0.678221, 2.051058, 2.89397], [2.038793, 4.28351, 3.544962], [0.678589, 6.611452, 4.104615], [2.038793, 0.643004, 4.7405], [2.038793, 3.469584, 15.297355], [0.678342, 5.649314, 14.698922], [2.038793, 7.979514, 14.127784], [0.681287, 2.053717, 13.463821], [2.038793, 4.317585, 12.807759], [0.682012, 6.596768, 12.177282], [2.038793, 0.694116, 11.552345], [0.681999, 2.943864, 10.900331], [2.038793, 5.238232, 10.26671], [0.668534, 7.488063, 9.629879], [2.038793, 1.573126, 8.99295], [0.669245, 3.831069, 8.37497], [2.038793, 6.164465, 7.507507], [0.657789, 0.261628, 7.038478], [2.038793, 2.523892, 6.478412], [0.659853, 4.639561, 5.783902], [3.397576, 7.559045, 16.393633], [4.7572, 1.577671, 17.004701], [3.399009, 3.925798, 17.554082], [4.754901, 6.141752, 18.239573], [3.396783, 0.256655, 18.906433], [4.757386, 2.531695, 19.512304], [3.398718, 4.778725, 20.144297], [4.758449, 7.028876, 20.791228], [3.397659, 1.17337, 0.327858], [4.756099, 3.415636, 0.982363], [3.395909, 5.674135, 1.595829], [4.759341, 7.946472, 2.216064], [3.399365, 2.051058, 2.89397], [4.757985, 4.292506, 3.536346], [3.398997, 6.611452, 4.104615], [4.760218, 0.632183, 4.742414], [4.764455, 3.470156, 15.300242], [3.399244, 5.649314, 14.698922], [4.754507, 7.98879, 14.138539], [3.396299, 2.053717, 13.463821], [4.75408, 4.328042, 12.791188], [3.395574, 6.596768, 12.177282], [4.760961, 0.696555, 11.561417], [3.395587, 2.943864, 10.900331], [4.752028, 5.240655, 10.258169], [3.409052, 7.488063, 9.629879], [4.767046, 1.583828, 9.003908], [3.408341, 3.831069, 8.37497], [4.802471, 6.112105, 7.706166], [3.419797, 0.261628, 7.038478], [4.780207, 2.511681, 6.482882], [3.417733, 4.639561, 5.783902], [6.116289, 7.553628, 16.395223], [7.475378, 1.577671, 17.004701], [6.116289, 3.924286, 17.557958], [7.477677, 6.141752, 18.239573], [6.116289, 0.255847, 18.907792], [7.475192, 2.531695, 19.512304], [6.116289, 4.779702, 20.144098], [7.474129, 7.028876, 20.791228], [6.116289, 1.176256, 0.326889], [7.476479, 3.415636, 0.982363], [6.116289, 5.671568, 1.604509], [7.473237, 7.946472, 2.216064], [6.116289, 2.056972, 2.893018], [7.474593, 4.292506, 3.536346], [6.116289, 6.613252, 4.121122], [7.47236, 0.632183, 4.742414], [7.468123, 3.470156, 15.300242], [6.116289, 5.652939, 14.68826], [7.478071, 7.98879, 14.138539], [6.116289, 2.049242, 13.440646], [7.478498, 4.328042, 12.791188], [6.116289, 6.596383, 12.178373], [7.471617, 0.696555, 11.561417], [6.116289, 2.956762, 10.907895], [7.48055, 5.240655, 10.258169], [6.116289, 7.506172, 9.60364], [7.465532, 1.583828, 9.003908], [6.116289, 3.860824, 8.373188], [7.430107, 6.112105, 7.706166], [6.116289, 0.179445, 7.011599], [7.452371, 2.511681, 6.482882], [6.116289, 4.687298, 5.825943]]}}, {"cell": "clean Σ5(100) twist boundary", "k_mesh": [4, 4, 2], "energy_eV": -1194859.4701847893, "stress_GPa": [[1.1588, 0.0, -0.0], [0.0, 1.1588, -0.0], [-0.0, -0.0, -0.0754]], "total_site_moment_bohr_magnetons": 0.0, "start_made_by": "relaxation in the learned potential PET-OMat", "start_angstrom": {"symbols": ["Ir", "Ir", "Ir", "Ir", "Ir", "Ir", "Ir", "Ir", "Ir", "Ir", "Ir", "Ir", "Ir", "Ir", "Ir", "Ir", "Ir", "Ir", "Ir", "Ir", "Ir", "Ir", "Ir", "Ir", "Ir", "Ir", "Ir", "Ir", "Ir", "Ir", "Ir", "Ir", "Ir", "Ir", "Ir", "Ir", "Ir", "Ir", "Ir", "Ir", "Ir", "Ir", "Ir", "Ir", "Ir", "Ir", "Ir", "Ir", "Ir", "Ir", "Ir", "Ir", "Ir", "Ir", "Ir", "Ir", "Ir", "Ir", "Ir", "Ir", "Ir", "Ir", "Ir", "Ir", "Ir", "Ir", "Ir", "Ir", "Ir", "Ir", "Ir", "Ir", "Ir", "Ir", "Ir", "Ir", "Ir", "Ir", "Ir", "Ir", "Ir", "Ir", "Ir", "Ir", "Ir", "Ir", "Ir", "Ir", "Ir", "Ir", "Ir", "Ir", "Ir", "Ir", "Ir", "Ir", "Ir", "Ir", "Ir", "Ir"], "cell": [[8.154992, -2.718331, 0.0], [2.718331, 8.154992, 0.0], [0.0, 0.0, 19.742347]], "positions": [[7.869283, 2.595822, 15.988412], [2.447901, 2.577723, 15.988412], [2.449311, 5.312743, 15.67118], [10.605713, 5.329432, 15.988412], [7.902661, -0.125328, 15.988412], [9.24627, 3.935602, 17.812352], [3.807344, 3.971553, 17.812352], [6.508831, 1.234114, 17.812352], [1.090146, 1.235247, 17.849702], [9.263113, 1.236379, 17.812352], [10.581943, 5.308382, 0.010557], [7.881611, -0.101558, 0.010557], [7.890333, 2.572052, 0.010557], [2.471671, 2.598773, 0.010557], [2.449311, 5.312743, 0.010557], [1.090146, 1.235247, 1.913758], [9.263113, 1.236379, 1.951109], [9.24627, 3.935602, 1.951109], [3.807344, 3.971553, 1.951109], [6.508831, 1.234114, 1.951109], [2.447901, 2.577723, 3.775049], [2.449311, 5.312743, 4.09228], [5.169051, 2.611102, 3.775049], [7.902661, -0.125328, 3.775049], [7.869283, 2.595822, 3.775049], [8.715669, 2.313693, 13.646222], [2.73003, 3.424109, 13.646222], [10.323584, 4.483046, 13.646222], [7.056275, 0.1568, 13.646222], [1.090146, 1.235247, 13.963454], [2.449311, 5.312743, 11.784931], [4.635667, 3.695446, 11.822282], [6.784939, 2.062438, 11.822282], [8.987006, 0.408056, 11.822282], [8.417947, 4.211709, 11.822282], [7.087378, 0.163186, 9.88173], [1.090146, 1.235247, 9.88173], [8.684567, 2.307308, 9.88173], [2.736415, 3.393007, 9.88173], [10.317198, 4.514148, 9.88173], [8.987006, 0.408056, 7.941179], [2.981285, 1.493379, 7.941179], [2.449311, 5.312743, 7.978529], [4.635667, 3.695446, 7.941179], [6.784939, 2.062438, 7.941179], [2.73003, 3.424109, 6.117239], [10.323584, 4.483046, 6.117239], [7.056275, 0.1568, 6.117239], [1.090146, 1.235247, 5.800007], [8.715669, 2.313693, 6.117239], [2.432621, -0.122508, 15.988412], [7.884562, 5.296053, 15.988412], [5.167641, -0.123918, 15.67118], [5.169051, 2.611102, 15.988412], [5.184331, 5.311333, 15.988412], [3.809609, 1.217271, 17.812352], [6.525674, -1.465108, 17.812352], [3.7905, 6.670776, 17.812352], [6.526807, 3.953578, 17.849702], [6.544783, 6.673041, 17.812352], [5.145281, 2.590051, 0.010557], [5.163281, 5.335103, 0.010557], [2.453672, -0.146278, 0.010557], [7.908332, 5.317104, 0.010557], [5.167641, -0.123918, 0.010557], [6.526807, 3.953578, 1.913758], [6.544783, 6.673041, 1.951109], [3.809609, 1.217271, 1.951109], [6.525674, -1.465108, 1.951109], [3.7905, 6.670776, 1.951109], [7.884562, 5.296053, 3.775049], [5.167641, -0.123918, 4.09228], [10.605713, 5.329432, 3.775049], [5.184331, 5.311333, 3.775049], [2.432621, -0.122508, 3.775049], [3.279008, -0.404637, 13.646222], [8.166691, 6.14244, 13.646222], [4.886923, 1.764716, 13.646222], [4.337945, 5.593462, 13.646222], [6.526807, 3.953578, 13.963454], [5.167641, -0.123918, 11.784931], [7.353997, -1.741215, 11.822282], [4.066608, 7.499099, 11.822282], [6.268675, 5.844717, 11.822282], [2.981285, 1.493379, 11.822282], [4.369047, 5.599847, 9.88173], [6.526807, 3.953578, 9.88173], [3.247905, -0.411023, 9.88173], [8.173077, 6.111337, 9.88173], [4.880537, 1.795818, 9.88173], [6.268675, 5.844717, 7.941179], [8.417947, 4.211709, 7.941179], [5.167641, -0.123918, 7.978529], [7.353997, -1.741215, 7.941179], [4.066608, 7.499099, 7.941179], [8.166691, 6.14244, 6.117239], [4.886923, 1.764716, 6.117239], [4.337945, 5.593462, 6.117239], [6.526807, 3.953578, 5.800007], [3.279008, -0.404637, 6.117239]]}, "relaxed_by_dft_angstrom": {"symbols": ["Ir", "Ir", "Ir", "Ir", "Ir", "Ir", "Ir", "Ir", "Ir", "Ir", "Ir", "Ir", "Ir", "Ir", "Ir", "Ir", "Ir", "Ir", "Ir", "Ir", "Ir", "Ir", "Ir", "Ir", "Ir", "Ir", "Ir", "Ir", "Ir", "Ir", "Ir", "Ir", "Ir", "Ir", "Ir", "Ir", "Ir", "Ir", "Ir", "Ir", "Ir", "Ir", "Ir", "Ir", "Ir", "Ir", "Ir", "Ir", "Ir", "Ir", "Ir", "Ir", "Ir", "Ir", "Ir", "Ir", "Ir", "Ir", "Ir", "Ir", "Ir", "Ir", "Ir", "Ir", "Ir", "Ir", "Ir", "Ir", "Ir", "Ir", "Ir", "Ir", "Ir", "Ir", "Ir", "Ir", "Ir", "Ir", "Ir", "Ir", "Ir", "Ir", "Ir", "Ir", "Ir", "Ir", "Ir", "Ir", "Ir", "Ir", "Ir", "Ir", "Ir", "Ir", "Ir", "Ir", "Ir", "Ir", "Ir", "Ir"], "cell": [[8.154992, -2.718331, 0.0], [2.718331, 8.154992, 0.0], [0.0, 0.0, 19.742347]], "positions": [[7.865153, 2.603709, 15.983726], [2.440014, 2.573593, 15.983726], [2.449311, 5.312743, 15.682297], [10.6136, 5.333562, 15.983726], [7.906791, -0.133215, 15.983726], [9.245065, 3.939714, 17.816156], [3.808549, 3.967441, 17.816156], [6.512943, 1.235319, 17.816156], [1.090145, 1.235247, 17.852716], [9.259001, 1.235174, 17.816156], [10.582597, 5.306765, 0.010557], [7.879994, -0.102212, 0.010557], [7.89195, 2.572706, 0.010557], [2.471017, 2.60039, 0.010557], [2.449311, 5.312743, 0.010557], [1.090145, 1.235247, 1.910745], [9.259001, 1.235174, 1.947305], [9.245065, 3.939714, 1.947305], [3.808549, 3.967441, 1.947305], [6.512943, 1.235319, 1.947305], [2.440014, 2.573593, 3.779735], [2.449311, 5.312743, 4.081163], [5.176938, 2.615231, 3.779735], [7.906791, -0.133215, 3.779735], [7.865153, 2.603709, 3.779735], [8.723705, 2.317525, 13.650908], [2.726198, 3.432145, 13.650908], [10.327416, 4.47501, 13.650908], [7.04824, 0.152968, 13.650908], [1.090145, 1.235247, 13.952337], [2.449311, 5.312743, 11.781919], [4.632236, 3.692879, 11.818478], [6.787506, 2.059006, 11.818478], [8.984439, 0.411487, 11.818478], [8.421378, 4.214276, 11.818478], [7.088279, 0.161693, 9.88173], [1.090145, 1.235247, 9.88173], [8.683665, 2.308801, 9.88173], [2.734922, 3.392105, 9.88173], [10.318692, 4.51505, 9.88173], [8.984439, 0.411487, 7.944983], [2.984717, 1.495946, 7.944983], [2.449311, 5.312743, 7.981542], [4.632236, 3.692879, 7.944983], [6.787506, 2.059006, 7.944983], [2.726198, 3.432145, 6.112553], [10.327416, 4.47501, 6.112553], [7.04824, 0.152968, 6.112553], [1.090145, 1.235247, 5.811124], [8.723705, 2.317525, 6.112553], [2.428492, -0.114621, 15.983726], [7.876675, 5.291924, 15.983726], [5.167641, -0.123918, 15.682297], [5.176938, 2.615231, 15.983726], [5.188461, 5.303446, 15.983726], [3.808404, 1.221383, 17.816156], [6.526879, -1.46922, 17.816156], [3.794613, 6.671981, 17.816156], [6.526807, 3.953578, 17.852716], [6.540671, 6.671836, 17.816156], [5.145935, 2.588434, 0.010557], [5.161664, 5.334449, 0.010557], [2.455289, -0.145625, 0.010557], [7.907679, 5.318721, 0.010557], [5.167641, -0.123918, 0.010557], [6.526807, 3.953578, 1.910745], [6.540671, 6.671836, 1.947305], [3.808404, 1.221383, 1.947305], [6.526879, -1.46922, 1.947305], [3.794613, 6.671981, 1.947305], [7.876675, 5.291924, 3.779735], [5.167641, -0.123918, 4.081163], [10.6136, 5.333562, 3.779735], [5.188461, 5.303446, 3.779735], [2.428492, -0.114621, 3.779735], [3.287043, -0.400805, 13.650908], [8.162859, 6.150475, 13.650908], [4.890755, 1.75668, 13.650908], [4.329909, 5.58963, 13.650908], [6.526807, 3.953578, 13.952337], [5.167641, -0.123918, 11.781919], [7.350566, -1.743783, 11.818478], [4.069175, 7.495668, 11.818478], [6.266108, 5.848149, 11.818478], [2.984717, 1.495946, 11.818478], [4.369949, 5.598354, 9.88173], [6.526807, 3.953578, 9.88173], [3.247004, -0.40953, 9.88173], [8.171584, 6.110436, 9.88173], [4.88203, 1.796719, 9.88173], [6.266108, 5.848149, 7.944983], [8.421378, 4.214276, 7.944983], [5.167641, -0.123918, 7.981542], [7.350566, -1.743783, 7.944983], [4.069175, 7.495668, 7.944983], [8.162859, 6.150475, 6.112553], [4.890755, 1.75668, 6.112553], [4.329909, 5.58963, 6.112553], [6.526807, 3.953578, 5.811124], [3.287043, -0.400805, 6.112553]]}}, {"cell": "Σ5(100) twist boundary with one Sb", "site": "in place of one Ir, 0.1 Å from site 1, with like sites only 2.50 Å apart, 10 neighbours at 2.52–2.85 Å and the next at 3.44", "energy_from_the_grain_eV": -0.958, "k_mesh": [4, 4, 2], "energy_eV": -1189409.6414640602, "stress_GPa": [[-0.1181, -0.0012, 0.0321], [-0.0012, 0.1031, -0.0974], [0.0321, -0.0974, -1.3425]], "total_site_moment_bohr_magnetons": 0.0, "start_made_by": "relaxation in the learned potential PET-OMat", "start_angstrom": {"symbols": ["Ir", "Ir", "Ir", "Ir", "Ir", "Ir", "Ir", "Ir", "Ir", "Ir", "Ir", "Ir", "Ir", "Ir", "Ir", "Ir", "Ir", "Ir", "Ir", "Ir", "Ir", "Ir", "Ir", "Ir", "Ir", "Ir", "Ir", "Ir", "Ir", "Ir", "Ir", "Ir", "Ir", "Ir", "Ir", "Ir", "Ir", "Ir", "Ir", "Ir", "Ir", "Ir", "Ir", "Ir", "Ir", "Ir", "Ir", "Sb", "Ir", "Ir", "Ir", "Ir", "Ir", "Ir", "Ir", "Ir", "Ir", "Ir", "Ir", "Ir", "Ir", "Ir", "Ir", "Ir", "Ir", "Ir", "Ir", "Ir", "Ir", "Ir", "Ir", "Ir", "Ir", "Ir", "Ir", "Ir", "Ir", "Ir", "Ir", "Ir", "Ir", "Ir", "Ir", "Ir", "Ir", "Ir", "Ir", "Ir", "Ir", "Ir", "Ir", "Ir", "Ir", "Ir", "Ir", "Ir", "Ir", "Ir", "Ir", "Ir"], "cell": [[8.154992, -2.718331, 0.0], [2.718331, 8.154992, 0.0], [0.0, 0.0, 19.742347]], "positions": [[7.86936, 2.601215, 15.989998], [2.444821, 2.571644, 15.985865], [2.452866, 5.315389, 15.688461], [10.619737, 5.334451, 15.989904], [7.913486, -0.134601, 15.986958], [9.253041, 3.936773, 17.816314], [3.813992, 3.965923, 17.814163], [6.517506, 1.232336, 17.817306], [1.09687, 1.233314, 17.854338], [9.264236, 1.233545, 17.816109], [10.588918, 5.302149, 0.007862], [7.887338, -0.105108, 0.010684], [7.899599, 2.568673, 0.010642], [2.478194, 2.599621, 0.006171], [2.458458, 5.307849, 0.00878], [1.110299, 1.218293, 1.891505], [9.279815, 1.242029, 1.93697], [9.255298, 3.939962, 1.941272], [3.816402, 3.96276, 1.945523], [6.517501, 1.232756, 1.937541], [2.448916, 2.566971, 3.789413], [2.459068, 5.311668, 4.072049], [5.189972, 2.611478, 3.770859], [7.939628, -0.14998, 3.728861], [7.873642, 2.601422, 3.771565], [8.721168, 2.324134, 13.659812], [2.720306, 3.442062, 13.658291], [10.321881, 4.485579, 13.660362], [7.043543, 0.16354, 13.663184], [1.087921, 1.241165, 13.958443], [2.439843, 5.333282, 11.791631], [4.615531, 3.699652, 11.826195], [6.782695, 2.070179, 11.832791], [8.980103, 0.420837, 11.830543], [8.414377, 4.224465, 11.838118], [7.083322, 0.172809, 9.884836], [1.078693, 1.248341, 9.896262], [8.675611, 2.320317, 9.89964], [2.739174, 3.404864, 9.901248], [10.317868, 4.515089, 9.909794], [9.008959, 0.439609, 7.998399], [2.97394, 1.501744, 7.957967], [2.450706, 5.337655, 8.004388], [4.616479, 3.700784, 7.959932], [6.777902, 2.113694, 7.989991], [2.703066, 3.457056, 6.122201], [10.334423, 4.499788, 6.122014], [7.027141, 0.187723, 6.057406], [1.144877, 1.188996, 5.827686], [8.757897, 2.376606, 6.114223], [2.433081, -0.116518, 15.988736], [7.88431, 5.289213, 15.986122], [5.171651, -0.122045, 15.69027], [5.182215, 2.614636, 15.988889], [5.196939, 5.301172, 15.984362], [3.814839, 1.218687, 17.815886], [6.532649, -1.471087, 17.817305], [3.801359, 6.667976, 17.814195], [6.53259, 3.950685, 17.85357], [6.545841, 6.668927, 17.815129], [5.151799, 2.586173, 0.008975], [5.16859, 5.331202, 0.00881], [2.461361, -0.149093, 0.006234], [7.913492, 5.313634, 0.00318], [5.173617, -0.128464, 0.007908], [6.533847, 3.949349, 1.90485], [6.539202, 6.661012, 1.936356], [3.812571, 1.220469, 1.942825], [6.526478, -1.481953, 1.935771], [3.799889, 6.664869, 1.945466], [7.87991, 5.286302, 3.77171], [5.129806, -0.140221, 4.02441], [10.616748, 5.332532, 3.777085], [5.193132, 5.296508, 3.78208], [2.431942, -0.125167, 3.771507], [3.285969, -0.390607, 13.658965], [8.158765, 6.163843, 13.661441], [4.885792, 1.767483, 13.659533], [4.324773, 5.598519, 13.662977], [6.527383, 3.960388, 13.956106], [5.163034, -0.111808, 11.79415], [7.346173, -1.732848, 11.831629], [4.073615, 7.508874, 11.830046], [6.263624, 5.847685, 11.829667], [2.978833, 1.505173, 11.834144], [4.365737, 5.609652, 9.904788], [6.52092, 3.977322, 9.905501], [3.232031, -0.398108, 9.904986], [8.173809, 6.125948, 9.897133], [4.881075, 1.807696, 9.894779], [6.25391, 5.85051, 7.970746], [8.426274, 4.235337, 7.965081], [5.130805, -0.118517, 8.027518], [7.35716, -1.748337, 7.972046], [4.073013, 7.504313, 7.957702], [8.113902, 6.118791, 6.122149], [4.838224, 1.78852, 6.112838], [4.328909, 5.590277, 6.120777], [6.511246, 3.933297, 5.805391], [3.293269, -0.411296, 6.119333]]}, "relaxed_by_dft_angstrom": {"symbols": ["Ir", "Ir", "Ir", "Ir", "Ir", "Ir", "Ir", "Ir", "Ir", "Ir", "Ir", "Ir", "Ir", "Ir", "Ir", "Ir", "Ir", "Ir", "Ir", "Ir", "Ir", "Ir", "Ir", "Ir", "Ir", "Ir", "Ir", "Ir", "Ir", "Ir", "Ir", "Ir", "Ir", "Ir", "Ir", "Ir", "Ir", "Ir", "Ir", "Ir", "Ir", "Ir", "Ir", "Ir", "Ir", "Ir", "Ir", "Sb", "Ir", "Ir", "Ir", "Ir", "Ir", "Ir", "Ir", "Ir", "Ir", "Ir", "Ir", "Ir", "Ir", "Ir", "Ir", "Ir", "Ir", "Ir", "Ir", "Ir", "Ir", "Ir", "Ir", "Ir", "Ir", "Ir", "Ir", "Ir", "Ir", "Ir", "Ir", "Ir", "Ir", "Ir", "Ir", "Ir", "Ir", "Ir", "Ir", "Ir", "Ir", "Ir", "Ir", "Ir", "Ir", "Ir", "Ir", "Ir", "Ir", "Ir", "Ir", "Ir"], "cell": [[8.154992, -2.718331, 0.0], [2.718331, 8.154992, 0.0], [0.0, 0.0, 19.742347]], "positions": [[7.869484, 2.600076, 15.989049], [2.444925, 2.573536, 15.986626], [2.453904, 5.310759, 15.689473], [10.620286, 5.333558, 15.989953], [7.911639, -0.135458, 15.987482], [9.251265, 3.936124, 17.816331], [3.811866, 3.967697, 17.813544], [6.516589, 1.2324, 17.817033], [1.097592, 1.234198, 17.854604], [9.263767, 1.233092, 17.816976], [10.587197, 5.304248, 0.008498], [7.8856, -0.10665, 0.009897], [7.899608, 2.567538, 0.00948], [2.47852, 2.59921, 0.011054], [2.457988, 5.308414, 0.00946], [1.107905, 1.222279, 1.899806], [9.279251, 1.241938, 1.935808], [9.253764, 3.944337, 1.938181], [3.81462, 3.965774, 1.943658], [6.513164, 1.235352, 1.934907], [2.451991, 2.568244, 3.787095], [2.45713, 5.309855, 4.079417], [5.189872, 2.614584, 3.772555], [7.926018, -0.137314, 3.725732], [7.874873, 2.59934, 3.763707], [8.72113, 2.324287, 13.659674], [2.725781, 3.438868, 13.657267], [10.320621, 4.482232, 13.664427], [7.046247, 0.164474, 13.66225], [1.091272, 1.243351, 13.95426], [2.442685, 5.328419, 11.792682], [4.621732, 3.69893, 11.826273], [6.784443, 2.071529, 11.831818], [8.980759, 0.419382, 11.831579], [8.41697, 4.223391, 11.836354], [7.085691, 0.171803, 9.88958], [1.080278, 1.246569, 9.895478], [8.679916, 2.316932, 9.898514], [2.741648, 3.404442, 9.898204], [10.31913, 4.510214, 9.912662], [9.007435, 0.434916, 7.991788], [2.973668, 1.500129, 7.96064], [2.450617, 5.339766, 8.001796], [4.621078, 3.702485, 7.954744], [6.77907, 2.108924, 7.976319], [2.704429, 3.456302, 6.118874], [10.336197, 4.505419, 6.118778], [7.02873, 0.18229, 6.061559], [1.140029, 1.194688, 5.827445], [8.75544, 2.37914, 6.110454], [2.431815, -0.117933, 15.988], [7.883993, 5.289957, 15.98631], [5.171008, -0.124037, 15.690346], [5.18205, 2.613496, 15.989683], [5.191868, 5.30184, 15.987074], [3.814, 1.218316, 17.814595], [6.531728, -1.471054, 17.817968], [3.799182, 6.670311, 17.815588], [6.532125, 3.950545, 17.854193], [6.545707, 6.66919, 17.815276], [5.148333, 2.585746, 0.008225], [5.167468, 5.333058, 0.010869], [2.460316, -0.149681, 0.006272], [7.909938, 5.313291, 0.003357], [5.172058, -0.127899, 0.007579], [6.53291, 3.949908, 1.903373], [6.544397, 6.663836, 1.942859], [3.814681, 1.214726, 1.943617], [6.522165, -1.478179, 1.937285], [3.799526, 6.66636, 1.947229], [7.877057, 5.28199, 3.773032], [5.127273, -0.138186, 4.053592], [10.610458, 5.334201, 3.775476], [5.190294, 5.296676, 3.782317], [2.423152, -0.117948, 3.776345], [3.287101, -0.387302, 13.66073], [8.158768, 6.163281, 13.661155], [4.887844, 1.771215, 13.65725], [4.328849, 5.598631, 13.66202], [6.528513, 3.964423, 13.960095], [5.166562, -0.110943, 11.793214], [7.347135, -1.734626, 11.831537], [4.070626, 7.510692, 11.836386], [6.265014, 5.848718, 11.830082], [2.983513, 1.50474, 11.829077], [4.368492, 5.610615, 9.906425], [6.523967, 3.97571, 9.900117], [3.231026, -0.398915, 9.904019], [8.172772, 6.124714, 9.898248], [4.883803, 1.807354, 9.888019], [6.256524, 5.852518, 7.969623], [8.430629, 4.230454, 7.968219], [5.13624, -0.123841, 8.026499], [7.362518, -1.748215, 7.969028], [4.073289, 7.507659, 7.954634], [8.111659, 6.109761, 6.121532], [4.829458, 1.789244, 6.110615], [4.327504, 5.595333, 6.11948], [6.509556, 3.924864, 5.808048], [3.303816, -0.415219, 6.115275]]}}, {"cell": "Σ5(100) twist boundary with one Sb", "site": "in place of one Ir, 0.0 Å from site 2, 12 neighbours at 2.80–2.94 Å and the next at 3.84", "energy_from_the_grain_eV": -0.916, "k_mesh": [4, 4, 2], "energy_eV": -1189409.5855563139, "stress_GPa": [[0.0622, 0.0, -0.0], [0.0, 0.0622, -0.0], [-0.0, -0.0, -1.888]], "total_site_moment_bohr_magnetons": 0.0, "start_made_by": "relaxation in the learned potential PET-OMat", "start_angstrom": {"symbols": ["Ir", "Ir", "Ir", "Ir", "Ir", "Ir", "Ir", "Ir", "Ir", "Ir", "Ir", "Ir", "Ir", "Ir", "Ir", "Ir", "Ir", "Ir", "Ir", "Ir", "Ir", "Ir", "Ir", "Ir", "Ir", "Ir", "Ir", "Ir", "Ir", "Ir", "Ir", "Ir", "Ir", "Ir", "Ir", "Ir", "Ir", "Ir", "Ir", "Ir", "Ir", "Ir", "Ir", "Ir", "Ir", "Ir", "Ir", "Ir", "Sb", "Ir", "Ir", "Ir", "Ir", "Ir", "Ir", "Ir", "Ir", "Ir", "Ir", "Ir", "Ir", "Ir", "Ir", "Ir", "Ir", "Ir", "Ir", "Ir", "Ir", "Ir", "Ir", "Ir", "Ir", "Ir", "Ir", "Ir", "Ir", "Ir", "Ir", "Ir", "Ir", "Ir", "Ir", "Ir", "Ir", "Ir", "Ir", "Ir", "Ir", "Ir", "Ir", "Ir", "Ir", "Ir", "Ir", "Ir", "Ir", "Ir", "Ir", "Ir"], "cell": [[8.154992, -2.718331, 0.0], [2.718331, 8.154992, 0.0], [0.0, 0.0, 19.742347]], "positions": [[7.864711, 2.606415, 15.98611], [2.440118, 2.57538, 15.986773], [2.450028, 5.316212, 15.689824], [10.61493, 5.338712, 15.986773], [7.90919, -0.13036, 15.986773], [9.246302, 3.942693, 17.812978], [3.808747, 3.971399, 17.812978], [6.513171, 1.238268, 17.812978], [1.090863, 1.238716, 17.85208], [9.25914, 1.238532, 17.814135], [10.581718, 5.310706, 0.006239], [7.881184, -0.097146, 0.006239], [7.895595, 2.582529, 0.004498], [2.473331, 2.603386, 0.006239], [2.450028, 5.316212, -3.8e-05], [1.090863, 1.238716, 1.901353], [9.257962, 1.248531, 1.932509], [9.230567, 3.933263, 1.925942], [3.824482, 3.98083, 1.925942], [6.503741, 1.254003, 1.925942], [2.453834, 2.604662, 3.731244], [2.450028, 5.316212, 4.093498], [5.175018, 2.616133, 3.780787], [7.879908, -0.116644, 3.731244], [7.868437, 2.60454, 3.780787], [8.72534, 2.318772, 13.66149], [2.728636, 3.436304, 13.661752], [10.326412, 4.477789, 13.661752], [7.048268, 0.158157, 13.661752], [1.090863, 1.238716, 13.956523], [2.450028, 5.316212, 11.798839], [4.632758, 3.702614, 11.833453], [6.781958, 2.062279, 11.833453], [8.985723, 0.415658, 11.833828], [8.42229, 4.211479, 11.833453], [7.090828, 0.166526, 9.902284], [1.090863, 1.238716, 9.897514], [8.682556, 2.325279, 9.907914], [2.737002, 3.393741, 9.902284], [10.318046, 4.520352, 9.902284], [8.98061, 0.442574, 7.999338], [3.013053, 1.503962, 7.999338], [2.450028, 5.316212, 7.999361], [4.634728, 3.699286, 7.966308], [6.785285, 2.064249, 7.966308], [2.751144, 3.453808, 6.118505], [10.303904, 4.460285, 6.118505], [7.030764, 0.180665, 6.118505], [1.090863, 1.238716, 5.769393], [8.717701, 2.312322, 6.125362], [2.427528, -0.110539, 15.986773], [7.878154, 5.294233, 15.98611], [5.168359, -0.12045, 15.689824], [5.176893, 2.619859, 15.98611], [5.190337, 5.307678, 15.98611], [3.809011, 1.225431, 17.814135], [6.527706, -1.46633, 17.814135], [3.795908, 6.675559, 17.814135], [6.527524, 3.957046, 17.845623], [6.541877, 6.675824, 17.812978], [5.153007, 2.588975, 0.004498], [5.159453, 5.331563, 0.004498], [2.455533, -0.143753, 0.006239], [7.902041, 5.325117, 0.004498], [5.168359, -0.12045, -3.8e-05], [6.527524, 3.957046, 1.911229], [6.551307, 6.660089, 1.925942], [3.81901, 1.226608, 1.932509], [6.517707, -1.467507, 1.932509], [3.797086, 6.66556, 1.932509], [7.880029, 5.297959, 3.780787], [5.168359, -0.12045, 4.093498], [10.601214, 5.309431, 3.731244], [5.186611, 5.309553, 3.780787], [2.45681, -0.124254, 3.731244], [3.28845, -0.399056, 13.661752], [8.165797, 6.154862, 13.66149], [4.889251, 1.75923, 13.66149], [4.329708, 5.595321, 13.66149], [6.527524, 3.957046, 13.961232], [5.168359, -0.12045, 11.798839], [7.350581, -1.739747, 11.833828], [4.069325, 7.498435, 11.833828], [6.27309, 5.851812, 11.833453], [2.986137, 1.498848, 11.833828], [4.372493, 5.588814, 9.907914], [6.527524, 3.957046, 9.902843], [3.245889, -0.407425, 9.902284], [8.159292, 6.112079, 9.907914], [4.895756, 1.802014, 9.907914], [6.269763, 5.849843, 7.966308], [8.42032, 4.214806, 7.966308], [5.168359, -0.12045, 7.999361], [7.323665, -1.744861, 7.999338], [4.074438, 7.471519, 7.999338], [8.172248, 6.147222, 6.125362], [4.8828, 1.76687, 6.125362], [4.337347, 5.601771, 6.125362], [6.527524, 3.957046, 5.808968], [3.305954, -0.421565, 6.118505]]}, "relaxed_by_dft_angstrom": {"symbols": ["Ir", "Ir", "Ir", "Ir", "Ir", "Ir", "Ir", "Ir", "Ir", "Ir", "Ir", "Ir", "Ir", "Ir", "Ir", "Ir", "Ir", "Ir", "Ir", "Ir", "Ir", "Ir", "Ir", "Ir", "Ir", "Ir", "Ir", "Ir", "Ir", "Ir", "Ir", "Ir", "Ir", "Ir", "Ir", "Ir", "Ir", "Ir", "Ir", "Ir", "Ir", "Ir", "Ir", "Ir", "Ir", "Ir", "Ir", "Ir", "Sb", "Ir", "Ir", "Ir", "Ir", "Ir", "Ir", "Ir", "Ir", "Ir", "Ir", "Ir", "Ir", "Ir", "Ir", "Ir", "Ir", "Ir", "Ir", "Ir", "Ir", "Ir", "Ir", "Ir", "Ir", "Ir", "Ir", "Ir", "Ir", "Ir", "Ir", "Ir", "Ir", "Ir", "Ir", "Ir", "Ir", "Ir", "Ir", "Ir", "Ir", "Ir", "Ir", "Ir", "Ir", "Ir", "Ir", "Ir", "Ir", "Ir", "Ir", "Ir"], "cell": [[8.154992, -2.718331, 0.0], [2.718331, 8.154992, 0.0], [0.0, 0.0, 19.742347]], "positions": [[7.866341, 2.605862, 15.98753], [2.441022, 2.574983, 15.986226], [2.450028, 5.316212, 15.688534], [10.614026, 5.33911, 15.986226], [7.909587, -0.129456, 15.986226], [9.247233, 3.942784, 17.812692], [3.807815, 3.971309, 17.812692], [6.513262, 1.237337, 17.812692], [1.090863, 1.238716, 17.851393], [9.259807, 1.238753, 17.814668], [10.581375, 5.31085, 0.004247], [7.881327, -0.096804, 0.004247], [7.894744, 2.583047, 0.006541], [2.473673, 2.603243, 0.004247], [2.450028, 5.316212, 0.003709], [1.090863, 1.238716, 1.90394], [9.25824, 1.249289, 1.933133], [9.233347, 3.938196, 1.928237], [3.821702, 3.975896, 1.928237], [6.508674, 1.251224, 1.928237], [2.45284, 2.604175, 3.734314], [2.450028, 5.316212, 4.104214], [5.175178, 2.615232, 3.783855], [7.880395, -0.117638, 3.734314], [7.869339, 2.6047, 3.783855], [8.725051, 2.321828, 13.660585], [2.727346, 3.436563, 13.660549], [10.327703, 4.477529, 13.660549], [7.048007, 0.156868, 13.660549], [1.090863, 1.238716, 13.956399], [2.450028, 5.316212, 11.794029], [4.633524, 3.699931, 11.833147], [6.784639, 2.063047, 11.833147], [8.98609, 0.417029, 11.833038], [8.421524, 4.214161, 11.833147], [7.090466, 0.166617, 9.900894], [1.090863, 1.238716, 9.897754], [8.683344, 2.325065, 9.904275], [2.737095, 3.394104, 9.900894], [10.317953, 4.519989, 9.900894], [8.984656, 0.435608, 7.992081], [3.006086, 1.499915, 7.992081], [2.450028, 5.316212, 7.994384], [4.631493, 3.700952, 7.966805], [6.783618, 2.061016, 7.966805], [2.758468, 3.456632, 6.113635], [10.29658, 4.457461, 6.113635], [7.027939, 0.18799, 6.113635], [1.090863, 1.238716, 5.778187], [8.711751, 2.306262, 6.127243], [2.42713, -0.111444, 15.986226], [7.878708, 5.295864, 15.98753], [5.168359, -0.12045, 15.688534], [5.17634, 2.618229, 15.98753], [5.188707, 5.30823, 15.98753], [3.809231, 1.224764, 17.814668], [6.527487, -1.465663, 17.814668], [3.795242, 6.67534, 17.814668], [6.527524, 3.957046, 17.845978], [6.541787, 6.676755, 17.812692], [5.153525, 2.589827, 0.006541], [5.160304, 5.331045, 0.006541], [2.45539, -0.144095, 0.004247], [7.901523, 5.324266, 0.006541], [5.168359, -0.12045, 0.003709], [6.527524, 3.957046, 1.912393], [6.546374, 6.662869, 1.928237], [3.819767, 1.22633, 1.933133], [6.51695, -1.46723, 1.933133], [3.796808, 6.664803, 1.933133], [7.87987, 5.298861, 3.783855], [5.168359, -0.12045, 4.104214], [10.602208, 5.309917, 3.734314], [5.18571, 5.309392, 3.783855], [2.456322, -0.123261, 3.734314], [3.28871, -0.397767, 13.660549], [8.162742, 6.154574, 13.660585], [4.892306, 1.759519, 13.660585], [4.329997, 5.592264, 13.660585], [6.527524, 3.957046, 13.965228], [5.168359, -0.12045, 11.794029], [7.34921, -1.73938, 11.833038], [4.068958, 7.497063, 11.833038], [6.270409, 5.851046, 11.833147], [2.987507, 1.49848, 11.833038], [4.371704, 5.589028, 9.904275], [6.527524, 3.957046, 9.906825], [3.246251, -0.407517, 9.900894], [8.159506, 6.112866, 9.904275], [4.895543, 1.801226, 9.904275], [6.27143, 5.853077, 7.966805], [8.423555, 4.21314, 7.966805], [5.168359, -0.12045, 7.994384], [7.330632, -1.740814, 7.992081], [4.070393, 7.478485, 7.992081], [8.178309, 6.141273, 6.127243], [4.87674, 1.772819, 6.127243], [4.343297, 5.607831, 6.127243], [6.527524, 3.957046, 5.812919], [3.308778, -0.428889, 6.113635]]}}], "run_times": ["r²SCAN equation of state in the DFT code (1 atoms): 7 s on 16 vCPUs (AMD EPYC).", "vibrations with the learned potential PET-OMat (108 atoms): 88 s on 16 vCPUs (AMD EPYC).", "search for sites, and vibrations, with the learned potential PET-OMat, 4 runs (88 to 108 atoms): 125 to 253 s each on 16 vCPUs (AMD EPYC).", "r²SCAN relaxation, 13 runs (88 to 108 atoms): 32 to 428 s each on 16 vCPUs (AMD EPYC, Intel Xeon).", "search for the boundary's structure with the learned potential PET-OMat, 3 runs (88 to 100 atoms): 63 to 69 s each on 16 vCPUs (AMD EPYC)."]}